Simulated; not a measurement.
{"material": "Si in Pd at 400 K", "family": "solutes at the grain boundaries of liners, plugs and other chip metals", "design": {"metal": "Pd", "solute": "Si", "kelvin": 400}, "subject": "A solute's segregation to high-angle grain boundaries of a metal", "method": "The DFT code: r²SCAN with PAW at 420 eV and Gaussian smearing of 0.2 eV, extrapolated to none, with spin where the host is Co, and a starting spin on solutes that may keep one. One solute lies in a crystal of 96 to 128 atoms, or at one of three high-angle boundaries in a periodic bicrystal of 80 to 112. The learned potential PET-OMat (or PET-MAD, for Ti, and for O and F in Co, Mo and W) picks up to four sites at each, and DFT relaxes them. The boundaries' widths, the harmonic vibrations and the thermal expansion come from such a potential. White and Coghlan's isotherm combines the sites. Each energy is corrected, from DFT's stress, for the strain that the cell would release if the grain could swell or the boundary widen. The boundary's stiffness is the potential's.", "check_against_measurements": {"summary": "No usable free energy of one solute was found measured in any of these metals, so the checks are on others. On fourteen pairs in Cu, Ni, Al, Pt and Nb, the change between two solutes was 0.28 eV off, against 0.46 for predicting no change, and on ten in Fe it was 0.55 against 0.35, mostly since P and S were 1.1 and 0.7 eV too strong, with nearly every large change in the right direction. The measured values were about 0.6 of ours, so the error grows with the strength. Four pairs in hcp metals were checked, which is too few for a verdict. Ca and Y in Mg (−0.37 and −0.25 eV) were near the −0.32 and −0.27 that we derived from single boundaries' profiles (Mouhib 2024, whose own value from the peak is about −0.16, and Robson 2016). Co and Cr in Zr were too strong by 1.2 and 0.5 eV, against tracer diffusion's −0.07 and 0 (Corvalán Moya 2007), and the cause is unchecked. In an as-grown Ru film, which needn't be at equilibrium, one impurity that segregates in our calculation wasn't enriched at the boundaries (Wang and co-workers). Nothing checks the deepest site or the added volume, and the clean boundaries' energies, which the reports print, failed a check against hot metals, by threefold in W and Mo.", "properties": {"free energy of segregation to the boundaries": {"bar": "unchecked", "least_change_taken_as_resolved": "0.7 eV"}}, "failed": {"a clean boundary's energy": "an error in a change of 0.60 in the logarithm, against a bar of 0.30 and 0.50 for predicting no change"}}, "limits": "Three ordered boundaries stand for a polycrystal's. The sites fill independently, so solutes neither attract nor repel one another, beyond their own images 5 to 10 Å away. Whether the solute would dissolve or precipitate isn't tested. A site is set aside if the boundary rebuilds around it and stays so without the solute. In the small cell one grain can slide about 1 Å towards a solute. Such sites are kept, and their number is rough. A solute with no preference comes out near −0.05 eV, since the sites that are counted can make several monolayers. The boundaries in Ti, hcp Co and Au include twins or other boundaries of low energy, since some that are more general rebuild in the potential. r²SCAN in the DFT code gives hcp Co a fault of −75 mJ/m², against a measured 27 (Korner 1983), and magnetises Pd, which is held nonmagnetic here. The causes are unchecked. A solute with spin starts from one state in each cell, and no lower one is sought. In test cells of non-magnetic metals, of which only Cu's had a grain boundary, other starts lowered none by more than 0.13 eV, except Co in Au (0.7 eV). At the twist boundaries of Ti and hcp Co, the k-mesh lacks some of the cell's symmetry along its long axis, which the DFT code may warn of. The effect wasn't measured.", "values": [{"property": "volume that one dissolved atom adds", "value": -3.55, "unit": "Å³"}, {"property": "free energy of segregation to the boundaries", "value": -1.371, "unit": "eV"}, {"property": "segregation energy at the deepest site that was calculated", "value": -1.744, "unit": "eV"}], "free_energy_of_segregation_eV_by_kelvin": {"400": -1.371, "500": -1.322, "600": -1.284, "700": -1.254, "800": -1.23, "900": -1.21}, "report": "Pd is fcc here, with a = 3.908 Å and a bulk modulus of 184 GPa.\nIn the grain, Si (in place of one Pd, 12 neighbours at 2.71 Å and the next at 3.92) changes the volume by -3.55 Å³, or -24% of one Pd atom's. The learned potential PET-OMat relaxed that cell, and r²SCAN's forces on it were too small to ask for a further step.\nThe energy to move one Si from the grain to each site, without vibrations, so that a negative one attracts it. The learned potential PET-OMat picked and first relaxed these sites, and r²SCAN in the DFT code relaxed them further wherever its forces asked for that. A site's number names a place in that clean boundary, and is the same for every solute in this metal. Its count can take in other sites that are nearly alike.\n  Σ5(210) tilt, clean 0.96 J/m² at 0 K:\n    -1.74 eV, counted as 5.9 sites/nm² (in place of one Pd, 0.5 Å from site 1, 9 neighbours at 2.37–2.55 Å and the next at 3.52)\n    -1.64 eV, counted as 5.9 sites/nm² (in place of one Pd, 0.6 Å from site 2, 9 neighbours at 2.35–2.57 Å and the next at 3.52)\n    -1.48 eV, counted as 5.9 sites/nm² (interstitial, 9 neighbours at 2.30–2.73 Å and the next at 3.27)\n  Σ9(221) tilt, clean 0.80 J/m² at 0 K:\n    -1.18 eV, counted as 8.7 sites/nm² (interstitial, with like sites only 2.75 Å apart, 8 neighbours at 2.27–2.50 Å and the next at 3.40)\n    -0.94 eV, counted as 8.7 sites/nm² (in place of one Pd, 0.2 Å from site 1, with like sites only 2.76 Å apart, 10 neighbours at 2.31–2.81 Å and the next at 3.76)\n    -0.59 eV, counted as 4.4 sites/nm² (in place of one Pd, 0.3 Å from site 2, with like sites only 2.76 Å apart, 10 neighbours at 2.31–3.06 Å and the next at 3.49)\n  Σ5(100) twist, clean 0.73 J/m² at 0 K:\n    -1.17 eV, counted as 10.5 sites/nm² (interstitial, with the grains slid, 10 neighbours at 2.33–3.06 Å and the next at 4.12)\n    -0.98 eV, counted as 21.0 sites/nm² (in place of one Pd, with the grains slid, 9 neighbours at 2.36–2.49 Å and the next at 3.51)\n    -0.97 eV, counted as 21.0 sites/nm² (in place of one Pd, with the grains slid, 9 neighbours at 2.36–2.53 Å and the next at 3.51)\nTo the three boundaries together, at 400 K and a quarter of a monolayer, the free energy of segregation is -1.37 eV. It would be -1.53 without the vibrations and thermal expansion, which are the learned potential's, on the structures that it relaxed.", "cells": [{"cell": "clean grain", "k_mesh": [6, 6, 6], "energy_eV": -754458.8097940629, "stress_GPa": [[-0.1881, 0.0, 0.0], [0.0, -0.1881, -0.0], [0.0, -0.0, -0.1881]], "total_site_moment_bohr_magnetons": 0.0, "start_made_by": "the ideal lattice", "start_angstrom": {"symbols": ["Pd", "Pd", "Pd", "Pd", "Pd", "Pd", "Pd", "Pd", "Pd", "Pd", "Pd", "Pd", "Pd", "Pd", "Pd", "Pd", "Pd", "Pd", "Pd", "Pd", "Pd", "Pd", "Pd", "Pd", "Pd", "Pd", "Pd", "Pd", "Pd", "Pd", "Pd", "Pd", "Pd", "Pd", "Pd", "Pd", "Pd", "Pd", "Pd", "Pd", "Pd", "Pd", "Pd", "Pd", "Pd", "Pd", "Pd", "Pd", "Pd", "Pd", "Pd", "Pd", "Pd", "Pd", "Pd", "Pd", "Pd", "Pd", "Pd", "Pd", "Pd", "Pd", "Pd", "Pd", "Pd", "Pd", "Pd", "Pd", "Pd", "Pd", "Pd", "Pd", "Pd", "Pd", "Pd", "Pd", "Pd", "Pd", "Pd", "Pd", "Pd", "Pd", "Pd", "Pd", "Pd", "Pd", "Pd", "Pd", "Pd", "Pd", "Pd", "Pd", "Pd", "Pd", "Pd", "Pd", "Pd", "Pd", "Pd", "Pd", "Pd", "Pd", "Pd", "Pd", "Pd", "Pd", "Pd", "Pd"], "cell": [[11.7243, 0.0, 0.0], [0.0, 11.7243, 0.0], [0.0, 0.0, 11.7243]], "positions": [[0.0, 0.0, 0.0], [0.0, 1.95405, 1.95405], [1.95405, 0.0, 1.95405], [1.95405, 1.95405, 0.0], [0.0, 0.0, 3.9081], [0.0, 1.95405, 5.86215], [1.95405, 0.0, 5.86215], [1.95405, 1.95405, 3.9081], [0.0, 0.0, 7.8162], [0.0, 1.95405, 9.77025], [1.95405, 0.0, 9.77025], [1.95405, 1.95405, 7.8162], [0.0, 3.9081, 0.0], [0.0, 5.86215, 1.95405], [1.95405, 3.9081, 1.95405], [1.95405, 5.86215, 0.0], [0.0, 3.9081, 3.9081], [0.0, 5.86215, 5.86215], [1.95405, 3.9081, 5.86215], [1.95405, 5.86215, 3.9081], [0.0, 3.9081, 7.8162], [0.0, 5.86215, 9.77025], [1.95405, 3.9081, 9.77025], [1.95405, 5.86215, 7.8162], [0.0, 7.8162, 0.0], [0.0, 9.77025, 1.95405], [1.95405, 7.8162, 1.95405], [1.95405, 9.77025, 0.0], [0.0, 7.8162, 3.9081], [0.0, 9.77025, 5.86215], [1.95405, 7.8162, 5.86215], [1.95405, 9.77025, 3.9081], [0.0, 7.8162, 7.8162], [0.0, 9.77025, 9.77025], [1.95405, 7.8162, 9.77025], [1.95405, 9.77025, 7.8162], [3.9081, 0.0, 0.0], [3.9081, 1.95405, 1.95405], [5.86215, 0.0, 1.95405], [5.86215, 1.95405, 0.0], [3.9081, 0.0, 3.9081], [3.9081, 1.95405, 5.86215], [5.86215, 0.0, 5.86215], [5.86215, 1.95405, 3.9081], [3.9081, 0.0, 7.8162], [3.9081, 1.95405, 9.77025], [5.86215, 0.0, 9.77025], [5.86215, 1.95405, 7.8162], [3.9081, 3.9081, 0.0], [3.9081, 5.86215, 1.95405], [5.86215, 3.9081, 1.95405], [5.86215, 5.86215, 0.0], [3.9081, 3.9081, 3.9081], [3.9081, 5.86215, 5.86215], [5.86215, 3.9081, 5.86215], [5.86215, 5.86215, 3.9081], [3.9081, 3.9081, 7.8162], [3.9081, 5.86215, 9.77025], [5.86215, 3.9081, 9.77025], [5.86215, 5.86215, 7.8162], [3.9081, 7.8162, 0.0], [3.9081, 9.77025, 1.95405], [5.86215, 7.8162, 1.95405], [5.86215, 9.77025, 0.0], [3.9081, 7.8162, 3.9081], [3.9081, 9.77025, 5.86215], [5.86215, 7.8162, 5.86215], [5.86215, 9.77025, 3.9081], [3.9081, 7.8162, 7.8162], [3.9081, 9.77025, 9.77025], [5.86215, 7.8162, 9.77025], [5.86215, 9.77025, 7.8162], [7.8162, 0.0, 0.0], [7.8162, 1.95405, 1.95405], [9.77025, 0.0, 1.95405], [9.77025, 1.95405, 0.0], [7.8162, 0.0, 3.9081], [7.8162, 1.95405, 5.86215], [9.77025, 0.0, 5.86215], [9.77025, 1.95405, 3.9081], [7.8162, 0.0, 7.8162], [7.8162, 1.95405, 9.77025], [9.77025, 0.0, 9.77025], [9.77025, 1.95405, 7.8162], [7.8162, 3.9081, 0.0], [7.8162, 5.86215, 1.95405], [9.77025, 3.9081, 1.95405], [9.77025, 5.86215, 0.0], [7.8162, 3.9081, 3.9081], [7.8162, 5.86215, 5.86215], [9.77025, 3.9081, 5.86215], [9.77025, 5.86215, 3.9081], [7.8162, 3.9081, 7.8162], [7.8162, 5.86215, 9.77025], [9.77025, 3.9081, 9.77025], [9.77025, 5.86215, 7.8162], [7.8162, 7.8162, 0.0], [7.8162, 9.77025, 1.95405], [9.77025, 7.8162, 1.95405], [9.77025, 9.77025, 0.0], [7.8162, 7.8162, 3.9081], [7.8162, 9.77025, 5.86215], [9.77025, 7.8162, 5.86215], [9.77025, 9.77025, 3.9081], [7.8162, 7.8162, 7.8162], [7.8162, 9.77025, 9.77025], [9.77025, 7.8162, 9.77025], [9.77025, 9.77025, 7.8162]]}, "relaxed_by_dft_angstrom": {"symbols": ["Pd", "Pd", "Pd", "Pd", "Pd", "Pd", "Pd", "Pd", "Pd", "Pd", "Pd", "Pd", "Pd", "Pd", "Pd", "Pd", "Pd", "Pd", "Pd", "Pd", "Pd", "Pd", "Pd", "Pd", "Pd", "Pd", "Pd", "Pd", "Pd", "Pd", "Pd", "Pd", "Pd", "Pd", "Pd", "Pd", "Pd", "Pd", "Pd", "Pd", "Pd", "Pd", "Pd", "Pd", "Pd", "Pd", "Pd", "Pd", "Pd", "Pd", "Pd", "Pd", "Pd", "Pd", "Pd", "Pd", "Pd", "Pd", "Pd", "Pd", "Pd", "Pd", "Pd", "Pd", "Pd", "Pd", "Pd", "Pd", "Pd", "Pd", "Pd", "Pd", "Pd", "Pd", "Pd", "Pd", "Pd", "Pd", "Pd", "Pd", "Pd", "Pd", "Pd", "Pd", "Pd", "Pd", "Pd", "Pd", "Pd", "Pd", "Pd", "Pd", "Pd", "Pd", "Pd", "Pd", "Pd", "Pd", "Pd", "Pd", "Pd", "Pd", "Pd", "Pd", "Pd", "Pd", "Pd", "Pd"], "cell": [[11.7243, 0.0, 0.0], [0.0, 11.7243, 0.0], [0.0, 0.0, 11.7243]], "positions": [[0.0, 0.0, 0.0], [0.0, 1.95405, 1.95405], [1.95405, 0.0, 1.95405], [1.95405, 1.95405, 0.0], [0.0, 0.0, 3.9081], [0.0, 1.95405, 5.86215], [1.95405, 0.0, 5.86215], [1.95405, 1.95405, 3.9081], [0.0, 0.0, 7.8162], [0.0, 1.95405, 9.77025], [1.95405, 0.0, 9.77025], [1.95405, 1.95405, 7.8162], [0.0, 3.9081, 0.0], [0.0, 5.86215, 1.95405], [1.95405, 3.9081, 1.95405], [1.95405, 5.86215, 0.0], [0.0, 3.9081, 3.9081], [0.0, 5.86215, 5.86215], [1.95405, 3.9081, 5.86215], [1.95405, 5.86215, 3.9081], [0.0, 3.9081, 7.8162], [0.0, 5.86215, 9.77025], [1.95405, 3.9081, 9.77025], [1.95405, 5.86215, 7.8162], [0.0, 7.8162, 0.0], [0.0, 9.77025, 1.95405], [1.95405, 7.8162, 1.95405], [1.95405, 9.77025, 0.0], [0.0, 7.8162, 3.9081], [0.0, 9.77025, 5.86215], [1.95405, 7.8162, 5.86215], [1.95405, 9.77025, 3.9081], [0.0, 7.8162, 7.8162], [0.0, 9.77025, 9.77025], [1.95405, 7.8162, 9.77025], [1.95405, 9.77025, 7.8162], [3.9081, 0.0, 0.0], [3.9081, 1.95405, 1.95405], [5.86215, 0.0, 1.95405], [5.86215, 1.95405, 0.0], [3.9081, 0.0, 3.9081], [3.9081, 1.95405, 5.86215], [5.86215, 0.0, 5.86215], [5.86215, 1.95405, 3.9081], [3.9081, 0.0, 7.8162], [3.9081, 1.95405, 9.77025], [5.86215, 0.0, 9.77025], [5.86215, 1.95405, 7.8162], [3.9081, 3.9081, 0.0], [3.9081, 5.86215, 1.95405], [5.86215, 3.9081, 1.95405], [5.86215, 5.86215, 0.0], [3.9081, 3.9081, 3.9081], [3.9081, 5.86215, 5.86215], [5.86215, 3.9081, 5.86215], [5.86215, 5.86215, 3.9081], [3.9081, 3.9081, 7.8162], [3.9081, 5.86215, 9.77025], [5.86215, 3.9081, 9.77025], [5.86215, 5.86215, 7.8162], [3.9081, 7.8162, 0.0], [3.9081, 9.77025, 1.95405], [5.86215, 7.8162, 1.95405], [5.86215, 9.77025, 0.0], [3.9081, 7.8162, 3.9081], [3.9081, 9.77025, 5.86215], [5.86215, 7.8162, 5.86215], [5.86215, 9.77025, 3.9081], [3.9081, 7.8162, 7.8162], [3.9081, 9.77025, 9.77025], [5.86215, 7.8162, 9.77025], [5.86215, 9.77025, 7.8162], [7.8162, 0.0, 0.0], [7.8162, 1.95405, 1.95405], [9.77025, 0.0, 1.95405], [9.77025, 1.95405, 0.0], [7.8162, 0.0, 3.9081], [7.8162, 1.95405, 5.86215], [9.77025, 0.0, 5.86215], [9.77025, 1.95405, 3.9081], [7.8162, 0.0, 7.8162], [7.8162, 1.95405, 9.77025], [9.77025, 0.0, 9.77025], [9.77025, 1.95405, 7.8162], [7.8162, 3.9081, 0.0], [7.8162, 5.86215, 1.95405], [9.77025, 3.9081, 1.95405], [9.77025, 5.86215, 0.0], [7.8162, 3.9081, 3.9081], [7.8162, 5.86215, 5.86215], [9.77025, 3.9081, 5.86215], [9.77025, 5.86215, 3.9081], [7.8162, 3.9081, 7.8162], [7.8162, 5.86215, 9.77025], [9.77025, 3.9081, 9.77025], [9.77025, 5.86215, 7.8162], [7.8162, 7.8162, 0.0], [7.8162, 9.77025, 1.95405], [9.77025, 7.8162, 1.95405], [9.77025, 9.77025, 0.0], [7.8162, 7.8162, 3.9081], [7.8162, 9.77025, 5.86215], [9.77025, 7.8162, 5.86215], [9.77025, 9.77025, 3.9081], [7.8162, 7.8162, 7.8162], [7.8162, 9.77025, 9.77025], [9.77025, 7.8162, 9.77025], [9.77025, 9.77025, 7.8162]]}}, {"cell": "grain with one Si", "site": "in place of one Pd, 12 neighbours at 2.71 Å and the next at 3.92", "energy_from_the_grain_eV": 0.0, "k_mesh": [6, 6, 6], "energy_eV": -748114.0882048904, "stress_GPa": [[0.2183, -0.0, -0.0], [-0.0, 0.2183, -0.0], [-0.0, -0.0, 0.2183]], "total_site_moment_bohr_magnetons": 0.0, "start_made_by": "relaxation in the learned potential PET-OMat", "start_angstrom": {"symbols": ["Si", "Pd", "Pd", "Pd", "Pd", "Pd", "Pd", "Pd", "Pd", "Pd", "Pd", "Pd", "Pd", "Pd", "Pd", "Pd", "Pd", "Pd", "Pd", "Pd", "Pd", "Pd", "Pd", "Pd", "Pd", "Pd", "Pd", "Pd", "Pd", "Pd", "Pd", "Pd", "Pd", "Pd", "Pd", "Pd", "Pd", "Pd", "Pd", "Pd", "Pd", "Pd", "Pd", "Pd", "Pd", "Pd", "Pd", "Pd", "Pd", "Pd", "Pd", "Pd", "Pd", "Pd", "Pd", "Pd", "Pd", "Pd", "Pd", "Pd", "Pd", "Pd", "Pd", "Pd", "Pd", "Pd", "Pd", "Pd", "Pd", "Pd", "Pd", "Pd", "Pd", "Pd", "Pd", "Pd", "Pd", "Pd", "Pd", "Pd", "Pd", "Pd", "Pd", "Pd", "Pd", "Pd", "Pd", "Pd", "Pd", "Pd", "Pd", "Pd", "Pd", "Pd", "Pd", "Pd", "Pd", "Pd", "Pd", "Pd", "Pd", "Pd", "Pd", "Pd", "Pd", "Pd", "Pd", "Pd"], "cell": [[11.7243, 0.0, 0.0], [0.0, 11.7243, 0.0], [0.0, 0.0, 11.7243]], "positions": [[0.001141, 0.002503, 0.005775], [0.001141, 1.91647, 1.919742], [1.915109, 0.002503, 1.919742], [1.915109, 1.91647, 0.005775], [0.001141, 0.002503, 3.927952], [0.001141, 1.960625, 5.867925], [1.959263, 0.002503, 5.867925], [1.948011, 1.949373, 3.904494], [0.001141, 0.002503, 7.807898], [0.001141, 1.91647, 9.816108], [1.915109, 0.002503, 9.816108], [1.948011, 1.949373, 7.831356], [0.001141, 3.92468, 0.005775], [0.001141, 5.864653, 1.963897], [1.948011, 3.901222, 1.952644], [1.959263, 5.864653, 0.005775], [0.001141, 3.902093, 3.905365], [0.001141, 5.864653, 5.867925], [1.952719, 3.908321, 5.867925], [1.952719, 5.864653, 3.911593], [0.001141, 3.902093, 7.830485], [0.001141, 5.864653, 9.771953], [1.948011, 3.901222, 9.783205], [1.952719, 5.864653, 7.824257], [0.001141, 7.804626, 0.005775], [0.001141, 9.812836, 1.919742], [1.948011, 7.828085, 1.952644], [1.915109, 9.812836, 0.005775], [0.001141, 7.827213, 3.905365], [0.001141, 9.768681, 5.867925], [1.952719, 7.820985, 5.867925], [1.948011, 9.779934, 3.904494], [0.001141, 7.827213, 7.830485], [0.001141, 9.812836, 9.816108], [1.948011, 7.828085, 9.783205], [1.948011, 9.779934, 7.831356], [3.923319, 0.002503, 0.005775], [3.89986, 1.949373, 1.952644], [5.863291, 0.002503, 1.963897], [5.863291, 1.960625, 0.005775], [3.900732, 0.002503, 3.905365], [3.906959, 1.954081, 5.867925], [5.863291, 0.002503, 5.867925], [5.863291, 1.954081, 3.911593], [3.900732, 0.002503, 7.830485], [3.89986, 1.949373, 9.783205], [5.863291, 0.002503, 9.771953], [5.863291, 1.954081, 7.824257], [3.900732, 3.902093, 0.005775], [3.906959, 5.864653, 1.957353], [5.863291, 3.908321, 1.957353], [5.863291, 5.864653, 0.005775], [3.904276, 3.905638, 3.90891], [3.907189, 5.864653, 5.867925], [5.863291, 3.908551, 5.867925], [5.863291, 5.864653, 3.911823], [3.904276, 3.905638, 7.82694], [3.906959, 5.864653, 9.778497], [5.863291, 3.908321, 9.778497], [5.863291, 5.864653, 7.824027], [3.900732, 7.827213, 0.005775], [3.89986, 9.779934, 1.952644], [5.863291, 7.820985, 1.957353], [5.863291, 9.768681, 0.005775], [3.904276, 7.823668, 3.90891], [3.906959, 9.775225, 5.867925], [5.863291, 7.820755, 5.867925], [5.863291, 9.775225, 3.911593], [3.904276, 7.823668, 7.82694], [3.89986, 9.779934, 9.783205], [5.863291, 7.820985, 9.778497], [5.863291, 9.775225, 7.824257], [7.803264, 0.002503, 0.005775], [7.826723, 1.949373, 1.952644], [9.811474, 0.002503, 1.919742], [9.811474, 1.91647, 0.005775], [7.825851, 0.002503, 3.905365], [7.819623, 1.954081, 5.867925], [9.767319, 0.002503, 5.867925], [9.778572, 1.949373, 3.904494], [7.825851, 0.002503, 7.830485], [7.826723, 1.949373, 9.783205], [9.811474, 0.002503, 9.816108], [9.778572, 1.949373, 7.831356], [7.825851, 3.902093, 0.005775], [7.819623, 5.864653, 1.957353], [9.778572, 3.901222, 1.952644], [9.767319, 5.864653, 0.005775], [7.822307, 3.905638, 3.90891], [7.819394, 5.864653, 5.867925], [9.773864, 3.908321, 5.867925], [9.773864, 5.864653, 3.911593], [7.822307, 3.905638, 7.82694], [7.819623, 5.864653, 9.778497], [9.778572, 3.901222, 9.783205], [9.773864, 5.864653, 7.824257], [7.825851, 7.827213, 0.005775], [7.826723, 9.779934, 1.952644], [9.778572, 7.828085, 1.952644], [9.811474, 9.812836, 0.005775], [7.822307, 7.823668, 3.90891], [7.819623, 9.775225, 5.867925], [9.773864, 7.820985, 5.867925], [9.778572, 9.779934, 3.904494], [7.822307, 7.823668, 7.82694], [7.826723, 9.779934, 9.783205], [9.778572, 7.828085, 9.783205], [9.778572, 9.779934, 7.831356]]}, "relaxed_by_dft_angstrom": {"symbols": ["Si", "Pd", "Pd", "Pd", "Pd", "Pd", "Pd", "Pd", "Pd", "Pd", "Pd", "Pd", "Pd", "Pd", "Pd", "Pd", "Pd", "Pd", "Pd", "Pd", "Pd", "Pd", "Pd", "Pd", "Pd", "Pd", "Pd", "Pd", "Pd", "Pd", "Pd", "Pd", "Pd", "Pd", "Pd", "Pd", "Pd", "Pd", "Pd", "Pd", "Pd", "Pd", "Pd", "Pd", "Pd", "Pd", "Pd", "Pd", "Pd", "Pd", "Pd", "Pd", "Pd", "Pd", "Pd", "Pd", "Pd", "Pd", "Pd", "Pd", "Pd", "Pd", "Pd", "Pd", "Pd", "Pd", "Pd", "Pd", "Pd", "Pd", "Pd", "Pd", "Pd", "Pd", "Pd", "Pd", "Pd", "Pd", "Pd", "Pd", "Pd", "Pd", "Pd", "Pd", "Pd", "Pd", "Pd", "Pd", "Pd", "Pd", "Pd", "Pd", "Pd", "Pd", "Pd", "Pd", "Pd", "Pd", "Pd", "Pd", "Pd", "Pd", "Pd", "Pd", "Pd", "Pd", "Pd", "Pd"], "cell": [[11.7243, 0.0, 0.0], [0.0, 11.7243, 0.0], [0.0, 0.0, 11.7243]], "positions": [[0.001141, 0.002503, 0.005775], [0.001141, 1.91647, 1.919742], [1.915108, 0.002503, 1.919742], [1.915108, 1.91647, 0.005775], [0.001141, 0.002503, 3.927952], [0.001141, 1.960625, 5.867925], [1.959263, 0.002503, 5.867925], [1.948011, 1.949373, 3.904494], [0.001141, 0.002503, 7.807898], [0.001141, 1.91647, 9.816108], [1.915108, 0.002503, 9.816108], [1.948011, 1.949373, 7.831356], [0.001141, 3.92468, 0.005775], [0.001141, 5.864653, 1.963897], [1.948011, 3.901222, 1.952644], [1.959263, 5.864653, 0.005775], [0.001141, 3.902093, 3.905365], [0.001141, 5.864653, 5.867925], [1.952719, 3.908321, 5.867925], [1.952719, 5.864653, 3.911593], [0.001141, 3.902093, 7.830485], [0.001141, 5.864653, 9.771953], [1.948011, 3.901222, 9.783205], [1.952719, 5.864653, 7.824257], [0.001141, 7.804626, 0.005775], [0.001141, 9.812836, 1.919742], [1.948011, 7.828084, 1.952644], [1.915108, 9.812836, 0.005775], [0.001141, 7.827213, 3.905365], [0.001141, 9.768681, 5.867925], [1.952719, 7.820985, 5.867925], [1.948011, 9.779934, 3.904494], [0.001141, 7.827213, 7.830485], [0.001141, 9.812836, 9.816108], [1.948011, 7.828084, 9.783205], [1.948011, 9.779934, 7.831356], [3.923318, 0.002503, 0.005775], [3.89986, 1.949373, 1.952644], [5.863291, 0.002503, 1.963897], [5.863291, 1.960625, 0.005775], [3.900731, 0.002503, 3.905365], [3.906959, 1.954081, 5.867925], [5.863291, 0.002503, 5.867925], [5.863291, 1.954081, 3.911593], [3.900731, 0.002503, 7.830485], [3.89986, 1.949373, 9.783205], [5.863291, 0.002503, 9.771953], [5.863291, 1.954081, 7.824257], [3.900731, 3.902093, 0.005775], [3.906959, 5.864653, 1.957353], [5.863291, 3.908321, 1.957353], [5.863291, 5.864653, 0.005775], [3.904276, 3.905638, 3.90891], [3.907189, 5.864653, 5.867925], [5.863291, 3.908551, 5.867925], [5.863291, 5.864653, 3.911823], [3.904276, 3.905638, 7.82694], [3.906959, 5.864653, 9.778497], [5.863291, 3.908321, 9.778497], [5.863291, 5.864653, 7.824027], [3.900731, 7.827213, 0.005775], [3.89986, 9.779934, 1.952644], [5.863291, 7.820985, 1.957353], [5.863291, 9.768681, 0.005775], [3.904276, 7.823668, 3.90891], [3.906959, 9.775225, 5.867925], [5.863291, 7.820755, 5.867925], [5.863291, 9.775225, 3.911593], [3.904276, 7.823668, 7.82694], [3.89986, 9.779934, 9.783205], [5.863291, 7.820985, 9.778497], [5.863291, 9.775225, 7.824257], [7.803264, 0.002503, 0.005775], [7.826723, 1.949373, 1.952644], [9.811474, 0.002503, 1.919742], [9.811474, 1.91647, 0.005775], [7.825851, 0.002503, 3.905365], [7.819623, 1.954081, 5.867925], [9.767319, 0.002503, 5.867925], [9.778572, 1.949373, 3.904494], [7.825851, 0.002503, 7.830485], [7.826723, 1.949373, 9.783205], [9.811474, 0.002503, 9.816108], [9.778572, 1.949373, 7.831356], [7.825851, 3.902093, 0.005775], [7.819623, 5.864653, 1.957353], [9.778572, 3.901222, 1.952644], [9.767319, 5.864653, 0.005775], [7.822306, 3.905638, 3.90891], [7.819393, 5.864653, 5.867925], [9.773863, 3.908321, 5.867925], [9.773863, 5.864653, 3.911593], [7.822306, 3.905638, 7.82694], [7.819623, 5.864653, 9.778497], [9.778572, 3.901222, 9.783205], [9.773863, 5.864653, 7.824257], [7.825851, 7.827213, 0.005775], [7.826723, 9.779934, 1.952644], [9.778572, 7.828084, 1.952644], [9.811474, 9.812836, 0.005775], [7.822306, 7.823668, 3.90891], [7.819623, 9.775225, 5.867925], [9.773863, 7.820985, 5.867925], [9.778572, 9.779934, 3.904494], [7.822306, 7.823668, 7.82694], [7.826723, 9.779934, 9.783205], [9.778572, 7.828084, 9.783205], [9.778572, 9.779934, 7.831356]]}}, {"cell": "clean Σ5(210) tilt boundary", "k_mesh": [4, 4, 2], "energy_eV": -614736.0621304845, "stress_GPa": [[2.4553, -0.009, 0.0613], [-0.009, 2.2455, 0.0176], [0.0613, 0.0176, -0.5007]], "total_site_moment_bohr_magnetons": 0.0, "start_made_by": "relaxation in the learned potential PET-OMat", "start_angstrom": {"symbols": ["Pd", "Pd", "Pd", "Pd", "Pd", "Pd", "Pd", "Pd", "Pd", "Pd", "Pd", "Pd", "Pd", "Pd", "Pd", "Pd", "Pd", "Pd", "Pd", "Pd", "Pd", "Pd", "Pd", "Pd", "Pd", "Pd", "Pd", "Pd", "Pd", "Pd", "Pd", "Pd", "Pd", "Pd", "Pd", "Pd", "Pd", "Pd", "Pd", "Pd", "Pd", "Pd", "Pd", "Pd", "Pd", "Pd", "Pd", "Pd", "Pd", "Pd", "Pd", "Pd", "Pd", "Pd", "Pd", "Pd", "Pd", "Pd", "Pd", "Pd", "Pd", "Pd", "Pd", "Pd", "Pd", "Pd", "Pd", "Pd", "Pd", "Pd", "Pd", "Pd", "Pd", "Pd", "Pd", "Pd", "Pd", "Pd", "Pd", "Pd", "Pd", "Pd", "Pd", "Pd", "Pd", "Pd", "Pd", "Pd"], "cell": [[7.8162, 0.0, 0.0], [0.0, 8.738777, 0.0], [-1.921483, 1.092347, 19.982565]], "positions": [[0.003328, 1.117722, 15.437052], [1.962753, 2.862383, 16.657819], [0.008077, 4.580934, 17.268816], [0.009167, 1.916829, 18.228467], [1.964155, 3.718393, 19.146506], [5.872721, 1.090583, 19.993841], [1.932519, 1.739813, 0.858611], [3.887507, 3.541377, 1.77665], [3.888597, 0.877273, 2.736301], [1.933921, 2.595823, 3.347298], [1.939297, 8.709873, 4.568064], [1.952086, 2.765202, 14.203869], [3.906492, 4.481781, 13.620165], [-0.002989, 1.815455, 12.638717], [1.949822, 3.610019, 11.7161], [1.949211, 0.979267, 10.899016], [-0.005713, 2.729103, 10.002558], [1.947464, 4.47894, 9.1061], [1.946852, 1.848188, 8.289016], [3.899663, 3.642751, 7.3664], [-0.009818, 0.976425, 6.384951], [1.944588, 2.693004, 5.801248], [1.957378, 5.48711, 15.437052], [3.916803, 7.231772, 16.657819], [1.962127, 8.950322, 17.268816], [1.963217, 6.286218, 18.228467], [3.918205, 8.087782, 19.146506], [0.010571, 5.459971, 19.993841], [3.886569, 6.109202, 0.858611], [5.841557, 7.910766, 1.77665], [5.842647, 5.246661, 2.736301], [3.887971, 6.965212, 3.347298], [3.893347, 4.340485, 4.568064], [3.906136, 7.134591, 14.203869], [5.860542, 8.85117, 13.620165], [1.951061, 6.184844, 12.638717], [3.903872, 7.979407, 11.7161], [3.903261, 5.348656, 10.899016], [1.948337, 7.098492, 10.002558], [3.901514, 8.848328, 9.1061], [3.900902, 6.217576, 8.289016], [5.853713, 8.01214, 7.3664], [1.944232, 5.345814, 6.384951], [3.898638, 7.062393, 5.801248], [3.911428, 1.117722, 15.437052], [5.870853, 2.862383, 16.657819], [3.916177, 4.580934, 17.268816], [3.917267, 1.916829, 18.228467], [5.872255, 3.718393, 19.146506], [1.964621, 1.090583, 19.993841], [5.840619, 1.739813, 0.858611], [-0.020593, 3.541377, 1.77665], [-0.019503, 0.877273, 2.736301], [5.842021, 2.595823, 3.347298], [5.847397, 8.709873, 4.568064], [5.860186, 2.765202, 14.203869], [-0.001608, 4.481781, 13.620165], [3.905111, 1.815455, 12.638717], [5.857922, 3.610019, 11.7161], [5.857311, 0.979267, 10.899016], [3.902387, 2.729103, 10.002558], [5.855564, 4.47894, 9.1061], [5.854952, 1.848188, 8.289016], [-0.008437, 3.642751, 7.3664], [3.898282, 0.976425, 6.384951], [5.852688, 2.693004, 5.801248], [5.865478, 5.48711, 15.437052], [0.008703, 7.231772, 16.657819], [5.870227, 8.950322, 17.268816], [5.871317, 6.286218, 18.228467], [0.010105, 8.087782, 19.146506], [3.918671, 5.459971, 19.993841], [-0.021531, 6.109202, 0.858611], [1.933457, 7.910766, 1.77665], [1.934547, 5.246661, 2.736301], [-0.020129, 6.965212, 3.347298], [-0.014753, 4.340485, 4.568064], [-0.001964, 7.134591, 14.203869], [1.952442, 8.85117, 13.620165], [5.859161, 6.184844, 12.638717], [-0.004228, 7.979407, 11.7161], [-0.004839, 5.348656, 10.899016], [5.856437, 7.098492, 10.002558], [-0.006586, 8.848328, 9.1061], [-0.007198, 6.217576, 8.289016], [1.945613, 8.01214, 7.3664], [5.852332, 5.345814, 6.384951], [-0.009462, 7.062393, 5.801248]]}, "relaxed_by_dft_angstrom": {"symbols": ["Pd", "Pd", "Pd", "Pd", "Pd", "Pd", "Pd", "Pd", "Pd", "Pd", "Pd", "Pd", "Pd", "Pd", "Pd", "Pd", "Pd", "Pd", "Pd", "Pd", "Pd", "Pd", "Pd", "Pd", "Pd", "Pd", "Pd", "Pd", "Pd", "Pd", "Pd", "Pd", "Pd", "Pd", "Pd", "Pd", "Pd", "Pd", "Pd", "Pd", "Pd", "Pd", "Pd", "Pd", "Pd", "Pd", "Pd", "Pd", "Pd", "Pd", "Pd", "Pd", "Pd", "Pd", "Pd", "Pd", "Pd", "Pd", "Pd", "Pd", "Pd", "Pd", "Pd", "Pd", "Pd", "Pd", "Pd", "Pd", "Pd", "Pd", "Pd", "Pd", "Pd", "Pd", "Pd", "Pd", "Pd", "Pd", "Pd", "Pd", "Pd", "Pd", "Pd", "Pd", "Pd", "Pd", "Pd", "Pd"], "cell": [[7.8162, 0.0, 0.0], [0.0, 8.738777, 0.0], [-1.921483, 1.092347, 19.982565]], "positions": [[0.003328, 1.117722, 15.437052], [1.962753, 2.862383, 16.657819], [0.008077, 4.580934, 17.268816], [0.009167, 1.916829, 18.228467], [1.964155, 3.718393, 19.146506], [5.872721, 1.090583, 19.993841], [1.932519, 1.739813, 0.858611], [3.887507, 3.541377, 1.77665], [3.888597, 0.877273, 2.736301], [1.933921, 2.595823, 3.347298], [1.939297, 8.709873, 4.568064], [1.952086, 2.765202, 14.203869], [3.906492, 4.481781, 13.620165], [-0.002989, 1.815455, 12.638717], [1.949822, 3.610019, 11.7161], [1.949211, 0.979267, 10.899016], [-0.005713, 2.729103, 10.002558], [1.947464, 4.47894, 9.1061], [1.946852, 1.848188, 8.289016], [3.899663, 3.642751, 7.3664], [-0.009818, 0.976425, 6.384951], [1.944588, 2.693004, 5.801248], [1.957378, 5.48711, 15.437052], [3.916803, 7.231772, 16.657819], [1.962127, 8.950322, 17.268816], [1.963217, 6.286218, 18.228467], [3.918205, 8.087782, 19.146506], [0.010571, 5.459971, 19.993841], [3.886569, 6.109202, 0.858611], [5.841557, 7.910766, 1.77665], [5.842647, 5.246661, 2.736301], [3.887971, 6.965212, 3.347298], [3.893347, 4.340485, 4.568064], [3.906136, 7.134591, 14.203869], [5.860542, 8.85117, 13.620165], [1.951061, 6.184844, 12.638717], [3.903872, 7.979407, 11.7161], [3.903261, 5.348656, 10.899016], [1.948337, 7.098492, 10.002558], [3.901514, 8.848328, 9.1061], [3.900902, 6.217576, 8.289016], [5.853713, 8.01214, 7.3664], [1.944232, 5.345814, 6.384951], [3.898638, 7.062393, 5.801248], [3.911428, 1.117722, 15.437052], [5.870853, 2.862383, 16.657819], [3.916177, 4.580934, 17.268816], [3.917267, 1.916829, 18.228467], [5.872255, 3.718393, 19.146506], [1.964621, 1.090583, 19.993841], [5.840619, 1.739813, 0.858611], [-0.020593, 3.541377, 1.77665], [-0.019503, 0.877273, 2.736301], [5.842021, 2.595823, 3.347298], [5.847397, 8.709873, 4.568064], [5.860186, 2.765202, 14.203869], [-0.001608, 4.481781, 13.620165], [3.905111, 1.815455, 12.638717], [5.857922, 3.610019, 11.7161], [5.857311, 0.979267, 10.899016], [3.902387, 2.729103, 10.002558], [5.855564, 4.47894, 9.1061], [5.854952, 1.848188, 8.289016], [-0.008437, 3.642751, 7.3664], [3.898282, 0.976425, 6.384951], [5.852688, 2.693004, 5.801248], [5.865478, 5.48711, 15.437052], [0.008703, 7.231772, 16.657819], [5.870227, 8.950322, 17.268816], [5.871317, 6.286218, 18.228467], [0.010105, 8.087782, 19.146506], [3.918671, 5.459971, 19.993841], [-0.021531, 6.109202, 0.858611], [1.933457, 7.910766, 1.77665], [1.934547, 5.246661, 2.736301], [-0.020129, 6.965212, 3.347298], [-0.014753, 4.340485, 4.568064], [-0.001964, 7.134591, 14.203869], [1.952442, 8.85117, 13.620165], [5.859161, 6.184844, 12.638717], [-0.004228, 7.979407, 11.7161], [-0.004839, 5.348656, 10.899016], [5.856437, 7.098492, 10.002558], [-0.006586, 8.848328, 9.1061], [-0.007198, 6.217576, 8.289016], [1.945613, 8.01214, 7.3664], [5.852332, 5.345814, 6.384951], [-0.009462, 7.062393, 5.801248]]}}, {"cell": "Σ5(210) tilt boundary with one Si", "site": "in place of one Pd, 0.5 Å from site 1, 9 neighbours at 2.37–2.55 Å and the next at 3.52", "energy_from_the_grain_eV": -1.744, "k_mesh": [4, 4, 2], "energy_eV": -608393.0352780633, "stress_GPa": [[2.8181, 0.0068, 0.0626], [0.0068, 2.8036, -0.3331], [0.0626, -0.3331, 1.0446]], "total_site_moment_bohr_magnetons": 0.0, "start_made_by": "relaxation in the learned potential PET-OMat", "start_angstrom": {"symbols": ["Pd", "Pd", "Pd", "Pd", "Pd", "Pd", "Pd", "Pd", "Pd", "Pd", "Pd", "Pd", "Pd", "Pd", "Pd", "Pd", "Pd", "Pd", "Pd", "Pd", "Pd", "Pd", "Pd", "Pd", "Pd", "Pd", "Pd", "Pd", "Pd", "Pd", "Pd", "Pd", "Pd", "Pd", "Pd", "Pd", "Pd", "Pd", "Pd", "Pd", "Pd", "Pd", "Pd", "Si", "Pd", "Pd", "Pd", "Pd", "Pd", "Pd", "Pd", "Pd", "Pd", "Pd", "Pd", "Pd", "Pd", "Pd", "Pd", "Pd", "Pd", "Pd", "Pd", "Pd", "Pd", "Pd", "Pd", "Pd", "Pd", "Pd", "Pd", "Pd", "Pd", "Pd", "Pd", "Pd", "Pd", "Pd", "Pd", "Pd", "Pd", "Pd", "Pd", "Pd", "Pd", "Pd", "Pd", "Pd"], "cell": [[7.8162, 0.0, 0.0], [0.0, 8.738777, 0.0], [-1.921483, 1.092347, 19.982565]], "positions": [[0.001244, 1.132677, 15.435871], [1.961752, 2.685148, 16.663089], [0.009226, 4.398949, 17.281414], [0.011223, 1.709954, 18.247298], [1.9657, 3.5038, 19.162896], [5.87517, 0.854264, 20.022493], [1.937978, 1.492662, 0.889975], [3.889403, 3.247068, 1.783431], [3.890467, 0.612724, 2.783842], [1.904015, 2.288251, 3.424621], [1.940774, 8.501628, 4.606915], [1.949265, 2.957602, 14.209836], [3.906204, 4.677234, 13.606956], [-0.004184, 2.023866, 12.629778], [1.954778, 3.818704, 11.70088], [1.952954, 1.192043, 10.898247], [-0.006914, 2.960695, 9.972496], [1.97199, 4.70391, 9.039042], [1.927174, 2.030122, 8.28124], [3.898255, 3.799123, 7.321877], [-0.012796, 1.059935, 6.310924], [1.846473, 2.912718, 5.849017], [1.957622, 5.501551, 15.458616], [3.918962, 7.052762, 16.70349], [1.96339, 8.765273, 17.265517], [1.962962, 6.094784, 18.28345], [3.908262, 7.877143, 19.20978], [0.016018, 5.243426, 20.041305], [3.888849, 5.882005, 0.988313], [5.793803, 7.645947, 1.861372], [5.823057, 4.992337, 2.785083], [3.889384, 6.687298, 3.714317], [3.891807, 3.918101, 4.449862], [3.904567, 7.318236, 14.248582], [5.86063, 9.04306, 13.60541], [1.957328, 6.382797, 12.652911], [3.902965, 8.180304, 11.740891], [3.90281, 5.557817, 10.867644], [1.982281, 7.310207, 10.005538], [3.900206, 9.067674, 9.090763], [3.899399, 6.417533, 8.14796], [5.819528, 8.174099, 7.343832], [2.29582, 5.68781, 5.895481], [3.894296, 7.534263, 5.926557], [3.91414, 1.134881, 15.43712], [5.870791, 2.688389, 16.67092], [3.916307, 4.397643, 17.282178], [3.916588, 1.71018, 18.247795], [5.874189, 3.503602, 19.177846], [1.966439, 0.86595, 20.024372], [5.839406, 1.492679, 0.890091], [-0.018713, 3.286471, 1.817225], [-0.018065, 0.609806, 2.711106], [5.876299, 2.28789, 3.425022], [5.845175, 8.499665, 4.606699], [5.860394, 2.955045, 14.214414], [-0.002735, 4.677771, 13.602023], [3.904627, 2.025645, 12.63755], [5.851679, 3.818315, 11.703264], [5.852235, 1.191667, 10.898206], [3.901992, 2.942172, 9.976492], [5.828922, 4.7041, 9.039673], [5.872413, 2.030223, 8.281006], [-0.009937, 3.995041, 7.33983], [3.896706, 1.164753, 6.19026], [5.944073, 2.91491, 5.848765], [5.866631, 5.498787, 15.457304], [0.0065, 7.055717, 16.69632], [5.87077, 8.766623, 17.276995], [5.873482, 6.093097, 18.28386], [0.024049, 7.87667, 19.207705], [3.917248, 5.243621, 20.041114], [-0.019285, 5.884402, 0.934395], [1.985212, 7.646142, 1.860535], [1.958161, 4.992171, 2.783537], [-0.016434, 6.761623, 3.427823], [-0.013853, 4.302331, 4.543975], [-0.002505, 7.315831, 14.23677], [1.950976, 9.044505, 13.606852], [5.851605, 6.383665, 12.652931], [-0.004159, 8.173774, 11.726812], [-0.005749, 5.554101, 10.901867], [5.821261, 7.310283, 10.005404], [-0.00777, 9.058913, 9.115378], [-0.007294, 6.449582, 8.3742], [1.975855, 8.174402, 7.343848], [5.49298, 5.69086, 5.88584], [-0.012356, 7.02142, 5.905308]]}, "relaxed_by_dft_angstrom": {"symbols": ["Pd", "Pd", "Pd", "Pd", "Pd", "Pd", "Pd", "Pd", "Pd", "Pd", "Pd", "Pd", "Pd", "Pd", "Pd", "Pd", "Pd", "Pd", "Pd", "Pd", "Pd", "Pd", "Pd", "Pd", "Pd", "Pd", "Pd", "Pd", "Pd", "Pd", "Pd", "Pd", "Pd", "Pd", "Pd", "Pd", "Pd", "Pd", "Pd", "Pd", "Pd", "Pd", "Pd", "Si", "Pd", "Pd", "Pd", "Pd", "Pd", "Pd", "Pd", "Pd", "Pd", "Pd", "Pd", "Pd", "Pd", "Pd", "Pd", "Pd", "Pd", "Pd", "Pd", "Pd", "Pd", "Pd", "Pd", "Pd", "Pd", "Pd", "Pd", "Pd", "Pd", "Pd", "Pd", "Pd", "Pd", "Pd", "Pd", "Pd", "Pd", "Pd", "Pd", "Pd", "Pd", "Pd", "Pd", "Pd"], "cell": [[7.8162, 0.0, 0.0], [0.0, 8.738777, 0.0], [-1.921483, 1.092347, 19.982565]], "positions": [[0.000635, 1.139282, 15.434131], [1.962248, 2.675043, 16.665072], [0.0076, 4.389636, 17.270062], [0.012953, 1.701416, 18.247301], [1.964913, 3.500638, 19.161943], [5.874322, 0.847662, 20.019388], [1.936981, 1.493206, 0.884982], [3.889214, 3.248577, 1.788983], [3.889999, 0.616667, 2.770181], [1.901238, 2.281456, 3.424525], [1.951852, 8.495736, 4.602615], [1.947559, 2.971217, 14.207254], [3.906353, 4.683389, 13.615656], [-0.004905, 2.024274, 12.632806], [1.954503, 3.823451, 11.695723], [1.955388, 1.189799, 10.911069], [-0.006989, 2.966136, 9.977363], [1.970134, 4.716653, 9.026788], [1.929192, 2.035597, 8.295746], [3.899048, 3.800251, 7.331305], [-0.010685, 1.063922, 6.304148], [1.852188, 2.909535, 5.85353], [1.954008, 5.506407, 15.454778], [3.91785, 7.04016, 16.707401], [1.963499, 8.754707, 17.254912], [1.961808, 6.084707, 18.283814], [3.904501, 7.869596, 19.210319], [0.016654, 5.238108, 20.042095], [3.88827, 5.879277, 0.990268], [5.791944, 7.646327, 1.85777], [5.827198, 4.994328, 2.794224], [3.891135, 6.686131, 3.717719], [3.893479, 3.908842, 4.443543], [3.904431, 7.327867, 14.248439], [5.859444, 9.049387, 13.619234], [1.959764, 6.387772, 12.6531], [3.902642, 8.183108, 11.742022], [3.902574, 5.55777, 10.867046], [1.984452, 7.315017, 10.001923], [3.900987, 9.07525, 9.094649], [3.900051, 6.428527, 8.143736], [5.822395, 8.178911, 7.340374], [2.298839, 5.685775, 5.893934], [3.896224, 7.528818, 5.929847], [3.913774, 1.142592, 15.436355], [5.871238, 2.674272, 16.673906], [3.917751, 4.387979, 17.269637], [3.914262, 1.702408, 18.248648], [5.873528, 3.49724, 19.177016], [1.965246, 0.861726, 20.02087], [5.838859, 1.493099, 0.885144], [-0.018965, 3.290582, 1.817562], [-0.018034, 0.608705, 2.699491], [5.878614, 2.28004, 3.42435], [5.834866, 8.493932, 4.602832], [5.861193, 2.968266, 14.212698], [-0.003809, 4.684648, 13.601095], [3.904618, 2.030795, 12.643663], [5.850976, 3.82287, 11.697651], [5.849426, 1.189267, 10.910369], [3.902033, 2.947447, 9.978125], [5.830931, 4.717131, 9.026813], [5.872217, 2.035714, 8.294783], [-0.010094, 3.989994, 7.338075], [3.896816, 1.157594, 6.203036], [5.941661, 2.910034, 5.852325], [5.868549, 5.504464, 15.455114], [0.007424, 7.045133, 16.697536], [5.869755, 8.75406, 17.273412], [5.873768, 6.083889, 18.288022], [0.025866, 7.869207, 19.207488], [3.915117, 5.238021, 20.040744], [-0.019781, 5.883922, 0.934008], [1.98656, 7.646305, 1.857689], [1.954685, 4.995334, 2.794387], [-0.01802, 6.761807, 3.422243], [-0.012938, 4.292588, 4.547082], [-0.003198, 7.325349, 14.231603], [1.952073, 9.051144, 13.621887], [5.848344, 6.388232, 12.652788], [-0.004703, 8.171833, 11.725995], [-0.006009, 5.556831, 10.897984], [5.818813, 7.315056, 10.001501], [-0.007092, 9.066892, 9.122634], [-0.007072, 6.457098, 8.372226], [1.974913, 8.179079, 7.34034], [5.493558, 5.686931, 5.887169], [-0.011265, 7.032973, 5.901428]]}}, {"cell": "Σ5(210) tilt boundary with one Si", "site": "in place of one Pd, 0.6 Å from site 2, 9 neighbours at 2.35–2.57 Å and the next at 3.52", "energy_from_the_grain_eV": -1.635, "k_mesh": [4, 4, 2], "energy_eV": -608392.9298939637, "stress_GPa": [[2.7719, -0.0099, 0.0661], [-0.0099, 2.7225, 0.6255], [0.0661, 0.6255, 1.003]], "total_site_moment_bohr_magnetons": 0.0, "start_made_by": "relaxation in the learned potential PET-OMat", "start_angstrom": {"symbols": ["Pd", "Pd", "Pd", "Pd", "Pd", "Pd", "Pd", "Pd", "Pd", "Pd", "Pd", "Pd", "Pd", "Pd", "Pd", "Pd", "Pd", "Pd", "Pd", "Pd", "Pd", "Pd", "Pd", "Pd", "Pd", "Pd", "Pd", "Pd", "Pd", "Pd", "Pd", "Pd", "Pd", "Pd", "Pd", "Pd", "Pd", "Pd", "Pd", "Pd", "Pd", "Pd", "Pd", "Pd", "Pd", "Pd", "Pd", "Pd", "Pd", "Pd", "Pd", "Pd", "Pd", "Pd", "Pd", "Pd", "Pd", "Pd", "Pd", "Pd", "Pd", "Pd", "Pd", "Pd", "Pd", "Pd", "Pd", "Si", "Pd", "Pd", "Pd", "Pd", "Pd", "Pd", "Pd", "Pd", "Pd", "Pd", "Pd", "Pd", "Pd", "Pd", "Pd", "Pd", "Pd", "Pd", "Pd", "Pd"], "cell": [[7.8162, 0.0, 0.0], [0.0, 8.738777, 0.0], [-1.921483, 1.092347, 19.982565]], "positions": [[0.000801, 1.516254, 15.315772], [2.04921, 2.558986, 16.709183], [0.008241, 4.311634, 17.1059], [0.008524, 1.677929, 18.193014], [1.980941, 3.46905, 19.144727], [5.895832, 0.808901, 19.930242], [1.93347, 1.47819, 0.849369], [3.880079, 3.280231, 1.781403], [3.885748, 0.632612, 2.703338], [1.934628, 2.361356, 3.368819], [1.940228, 8.627654, 4.563582], [1.986604, 3.1095, 14.273186], [3.906226, 4.786094, 13.588709], [-0.002235, 2.136623, 12.642401], [1.949779, 3.875391, 11.741809], [1.945971, 1.206812, 10.942214], [-0.004839, 2.951005, 10.014447], [1.948249, 4.680034, 9.112051], [1.949065, 2.019948, 8.313628], [3.90057, 3.803493, 7.373116], [-0.006999, 1.107606, 6.384718], [1.943133, 2.813567, 5.805588], [1.953808, 5.654114, 15.481667], [3.915111, 7.166395, 16.761499], [1.608591, 8.514863, 16.758675], [1.932778, 6.055063, 18.216865], [3.919999, 7.797633, 19.226036], [0.011508, 5.181421, 19.978774], [3.850117, 5.851338, 0.874049], [5.8421, 7.659215, 1.78055], [5.843185, 5.013873, 2.716083], [3.882613, 6.74857, 3.380571], [3.897974, 4.254432, 4.554723], [3.90686, 7.382684, 14.285759], [5.883576, 9.138258, 13.657415], [1.901914, 6.476542, 12.729593], [3.904467, 8.220938, 11.787101], [3.903733, 5.59904, 10.929231], [1.937076, 7.313898, 10.060765], [3.901959, 9.036194, 9.148026], [3.901621, 6.39586, 8.318314], [5.85445, 8.166941, 7.396541], [1.943665, 5.480792, 6.352685], [3.899953, 7.191854, 5.818339], [3.913145, 1.125728, 15.422612], [5.779298, 2.562947, 16.710581], [3.913254, 4.404074, 17.21479], [3.916748, 1.511456, 18.217407], [5.856761, 3.470027, 19.145873], [1.942862, 0.808567, 19.929901], [5.841454, 1.466081, 0.846176], [-0.011914, 3.280369, 1.781395], [-0.015154, 0.632522, 2.704107], [5.842686, 2.369194, 3.358452], [5.846522, 8.637679, 4.561718], [5.825577, 3.107519, 14.272695], [-0.001935, 4.781211, 13.660396], [3.905316, 2.093611, 12.677387], [5.859005, 3.874815, 11.741918], [5.86199, 1.207074, 10.941835], [3.902698, 2.948691, 10.027744], [5.855553, 4.679919, 9.113326], [5.853429, 2.020419, 8.313616], [-0.00999, 3.802054, 7.370054], [3.894765, 1.107048, 6.384735], [5.850486, 2.802734, 5.802297], [5.866773, 5.649302, 15.482552], [0.004664, 6.673891, 16.804494], [6.21761, 8.518099, 16.77084], [5.900703, 6.053963, 18.217544], [0.010696, 7.821041, 19.015895], [3.918745, 5.194234, 20.007691], [0.017179, 5.850896, 0.873866], [1.93427, 7.652967, 1.750846], [1.935677, 5.00634, 2.734537], [-0.013277, 6.748171, 3.378482], [-0.019357, 4.254294, 4.553612], [-0.002418, 7.459573, 14.585723], [1.930447, 9.13923, 13.659973], [5.908741, 6.475835, 12.729536], [-0.003262, 8.224082, 11.847462], [-0.004468, 5.586198, 10.931731], [5.86881, 7.314149, 10.060859], [-0.006088, 9.038294, 9.149296], [-0.007503, 6.392607, 8.311086], [1.944261, 8.164174, 7.396571], [5.851828, 5.476213, 6.353049], [-0.014533, 7.192751, 5.814334]]}, "relaxed_by_dft_angstrom": {"symbols": ["Pd", "Pd", "Pd", "Pd", "Pd", "Pd", "Pd", "Pd", "Pd", "Pd", "Pd", "Pd", "Pd", "Pd", "Pd", "Pd", "Pd", "Pd", "Pd", "Pd", "Pd", "Pd", "Pd", "Pd", "Pd", "Pd", "Pd", "Pd", "Pd", "Pd", "Pd", "Pd", "Pd", "Pd", "Pd", "Pd", "Pd", "Pd", "Pd", "Pd", "Pd", "Pd", "Pd", "Pd", "Pd", "Pd", "Pd", "Pd", "Pd", "Pd", "Pd", "Pd", "Pd", "Pd", "Pd", "Pd", "Pd", "Pd", "Pd", "Pd", "Pd", "Pd", "Pd", "Pd", "Pd", "Pd", "Pd", "Si", "Pd", "Pd", "Pd", "Pd", "Pd", "Pd", "Pd", "Pd", "Pd", "Pd", "Pd", "Pd", "Pd", "Pd", "Pd", "Pd", "Pd", "Pd", "Pd", "Pd"], "cell": [[7.8162, 0.0, 0.0], [0.0, 8.738777, 0.0], [-1.921483, 1.092347, 19.982565]], "positions": [[0.001928, 1.518658, 15.3125], [2.043625, 2.572261, 16.707912], [0.007044, 4.32465, 17.130874], [0.008257, 1.681256, 18.199096], [1.979145, 3.471552, 19.153921], [5.891533, 0.801864, 19.920853], [1.932991, 1.472296, 0.84679], [3.877943, 3.272591, 1.79373], [3.886725, 0.616258, 2.702188], [1.933514, 2.338294, 3.374338], [1.942348, 8.618171, 4.560676], [1.989782, 3.110298, 14.263826], [3.906409, 4.782885, 13.580626], [-0.002753, 2.129315, 12.648313], [1.950169, 3.868655, 11.732007], [1.943496, 1.200643, 10.946199], [-0.005468, 2.952376, 10.014344], [1.945422, 4.694448, 9.104945], [1.947788, 2.032457, 8.317651], [3.900728, 3.818605, 7.378906], [-0.006095, 1.120105, 6.363682], [1.946319, 2.831871, 5.811548], [1.941973, 5.651537, 15.481623], [3.914215, 7.157057, 16.748063], [1.609752, 8.522445, 16.773142], [1.934536, 6.056114, 18.214652], [3.918599, 7.793623, 19.21585], [0.011036, 5.179832, 19.990825], [3.85098, 5.846968, 0.872609], [5.841419, 7.648347, 1.777061], [5.842983, 5.0024, 2.720114], [3.879366, 6.731895, 3.383605], [3.900447, 4.245678, 4.552675], [3.905909, 7.380065, 14.271595], [5.880696, 9.12999, 13.672663], [1.897735, 6.470311, 12.728428], [3.90409, 8.212519, 11.781055], [3.903202, 5.595652, 10.927453], [1.932636, 7.317865, 10.061463], [3.901987, 9.05033, 9.147937], [3.901694, 6.411285, 8.325972], [5.855325, 8.179807, 7.401729], [1.944562, 5.494438, 6.333273], [3.902683, 7.209929, 5.824454], [3.912171, 1.130724, 15.428488], [5.785373, 2.573913, 16.708766], [3.914434, 4.401687, 17.223375], [3.916089, 1.516919, 18.207606], [5.857445, 3.471862, 19.154499], [1.945219, 0.801255, 19.920107], [5.840625, 1.458266, 0.843583], [-0.01021, 3.272573, 1.792554], [-0.016141, 0.615161, 2.703259], [5.842826, 2.3492, 3.36057], [5.847082, 8.63018, 4.556131], [5.822364, 3.108206, 14.263579], [-0.001888, 4.77003, 13.652991], [3.905229, 2.081401, 12.675767], [5.857889, 3.86848, 11.732144], [5.863912, 1.200516, 10.946488], [3.902511, 2.952303, 10.027005], [5.857718, 4.694393, 9.106695], [5.854802, 2.033248, 8.316978], [-0.00968, 3.816467, 7.372238], [3.89544, 1.119915, 6.373078], [5.850634, 2.820835, 5.80675], [5.87778, 5.648257, 15.481783], [0.005449, 6.685773, 16.810029], [6.21601, 8.524323, 16.781219], [5.89784, 6.055549, 18.21392], [0.009658, 7.814411, 19.015059], [3.918392, 5.191061, 20.020131], [0.01513, 5.846297, 0.871214], [1.934568, 7.648137, 1.749618], [1.936437, 4.992586, 2.740596], [-0.010132, 6.729998, 3.378436], [-0.019065, 4.242689, 4.549298], [-0.000828, 7.456079, 14.591997], [1.933568, 9.131434, 13.672816], [5.913004, 6.470066, 12.728858], [-0.003381, 8.219337, 11.848901], [-0.004362, 5.580448, 10.931371], [5.872874, 7.317882, 10.06256], [-0.006496, 9.051936, 9.142252], [-0.007244, 6.406929, 8.312932], [1.944099, 8.176623, 7.40083], [5.852614, 5.488949, 6.336383], [-0.014093, 7.208934, 5.815453]]}}, {"cell": "Σ5(210) tilt boundary with one Si", "site": "interstitial, 9 neighbours at 2.30–2.73 Å and the next at 3.27", "energy_from_the_grain_eV": -1.479, "k_mesh": [4, 4, 2], "energy_eV": -615378.5089776589, "stress_GPa": [[1.3066, -0.0061, 0.0634], [-0.0061, 1.1079, -0.0242], [0.0634, -0.0242, -1.9215]], "total_site_moment_bohr_magnetons": 0.0, "start_made_by": "relaxation in the learned potential PET-OMat", "start_angstrom": {"symbols": ["Pd", "Pd", "Pd", "Pd", "Pd", "Pd", "Pd", "Pd", "Pd", "Pd", "Pd", "Pd", "Pd", "Pd", "Pd", "Pd", "Pd", "Pd", "Pd", "Pd", "Pd", "Pd", "Pd", "Pd", "Pd", "Pd", "Pd", "Pd", "Pd", "Pd", "Pd", "Pd", "Pd", "Pd", "Pd", "Pd", "Pd", "Pd", "Pd", "Pd", "Pd", "Pd", "Pd", "Pd", "Pd", "Pd", "Pd", "Pd", "Pd", "Pd", "Pd", "Pd", "Pd", "Pd", "Pd", "Pd", "Pd", "Pd", "Pd", "Pd", "Pd", "Pd", "Pd", "Pd", "Pd", "Pd", "Pd", "Pd", "Pd", "Pd", "Pd", "Pd", "Pd", "Pd", "Pd", "Pd", "Pd", "Pd", "Pd", "Pd", "Pd", "Pd", "Pd", "Pd", "Pd", "Pd", "Pd", "Pd", "Si"], "cell": [[7.8162, 0.0, 0.0], [0.0, 8.738777, 0.0], [-1.921483, 1.092347, 19.982565]], "positions": [[-0.001589, 1.134793, 15.445187], [1.964575, 2.930664, 16.658707], [0.010981, 4.647247, 17.271199], [0.007341, 1.982376, 18.204794], [1.966585, 3.789598, 19.139372], [5.875486, 1.161194, 19.967295], [1.914218, 1.812604, 0.816616], [3.889828, 3.631336, 1.754014], [3.889824, 0.910198, 2.568837], [1.898343, 2.679636, 3.321663], [1.99047, 8.793403, 4.588376], [1.950733, 2.705514, 14.218528], [3.905064, 4.420366, 13.660885], [-0.002648, 1.761296, 12.667055], [1.952405, 3.565219, 11.747851], [1.947442, 0.931837, 10.955095], [-0.005784, 2.697226, 10.054383], [1.954962, 4.454022, 9.158256], [1.927401, 1.815489, 8.360144], [3.898561, 3.62795, 7.418462], [-0.011247, 0.925751, 6.460276], [1.904534, 2.676509, 5.855172], [1.95523, 5.499314, 15.456152], [3.919634, 7.295016, 16.666953], [1.962877, 9.012624, 17.235914], [1.964216, 6.361359, 18.226873], [3.922961, 8.161669, 19.135862], [0.021223, 5.544362, 19.976215], [3.888817, 6.195752, 0.855466], [5.860128, 7.962182, 1.756133], [5.85421, 5.330933, 2.724833], [3.890646, 7.031118, 3.354215], [3.894296, 4.405073, 4.58751], [3.905494, 7.066924, 14.232027], [5.859638, 8.787966, 13.6677], [1.950816, 6.12795, 12.670543], [3.903216, 7.926421, 11.774222], [3.902239, 5.308176, 10.938767], [1.94746, 7.058477, 10.051736], [3.900924, 8.805608, 9.197625], [3.899995, 6.196079, 8.326728], [5.866351, 7.956719, 7.4214], [1.933856, 5.327883, 6.441857], [3.897249, 7.026995, 5.824633], [3.915476, 1.135551, 15.445574], [5.872321, 2.931504, 16.651893], [3.915562, 4.647753, 17.270395], [3.922245, 1.982082, 18.204995], [5.87447, 3.800778, 19.124064], [1.966536, 1.156176, 19.933878], [5.863589, 1.812561, 0.816412], [-0.017428, 3.631136, 1.739439], [-0.017176, 0.928024, 2.707628], [5.884501, 2.679733, 3.320774], [5.795853, 8.793499, 4.587742], [5.859204, 2.706117, 14.212414], [-0.001875, 4.420549, 13.658206], [3.903283, 1.761927, 12.665632], [5.854201, 3.565581, 11.745303], [5.858166, 0.93253, 10.954462], [3.901387, 2.689221, 10.041128], [5.846565, 4.454456, 9.158128], [5.872675, 1.815888, 8.360072], [-0.009744, 3.627194, 7.433524], [3.897835, 0.909618, 6.593423], [5.889022, 2.676751, 5.854365], [5.866615, 5.498738, 15.456615], [0.009225, 7.294338, 16.661333], [5.871693, 9.014667, 17.256989], [5.873834, 6.361368, 18.226587], [0.01029, 8.161235, 19.133531], [3.913692, 5.544605, 19.975884], [-0.018202, 6.18477, 0.852471], [1.919386, 7.962075, 1.755826], [1.928155, 5.330718, 2.726215], [-0.017573, 7.04644, 3.363104], [-0.014266, 4.381725, 4.587247], [-0.003856, 7.069059, 14.222964], [1.95174, 8.788184, 13.672747], [5.857727, 6.126693, 12.670208], [-0.004439, 7.930277, 11.75793], [-0.005029, 5.30707, 10.940086], [5.856459, 7.058537, 10.052052], [-0.007198, 8.808412, 9.165888], [-0.007943, 6.185908, 8.332096], [1.931636, 7.957261, 7.421365], [5.861452, 5.328191, 6.441909], [-0.009959, 7.044712, 5.821225], [3.894254, 2.011769, 4.581005]]}, "relaxed_by_dft_angstrom": {"symbols": ["Pd", "Pd", "Pd", "Pd", "Pd", "Pd", "Pd", "Pd", "Pd", "Pd", "Pd", "Pd", "Pd", "Pd", "Pd", "Pd", "Pd", "Pd", "Pd", "Pd", "Pd", "Pd", "Pd", "Pd", "Pd", "Pd", "Pd", "Pd", "Pd", "Pd", "Pd", "Pd", "Pd", "Pd", "Pd", "Pd", "Pd", "Pd", "Pd", "Pd", "Pd", "Pd", "Pd", "Pd", "Pd", "Pd", "Pd", "Pd", "Pd", "Pd", "Pd", "Pd", "Pd", "Pd", "Pd", "Pd", "Pd", "Pd", "Pd", "Pd", "Pd", "Pd", "Pd", "Pd", "Pd", "Pd", "Pd", "Pd", "Pd", "Pd", "Pd", "Pd", "Pd", "Pd", "Pd", "Pd", "Pd", "Pd", "Pd", "Pd", "Pd", "Pd", "Pd", "Pd", "Pd", "Pd", "Pd", "Pd", "Si"], "cell": [[7.8162, 0.0, 0.0], [0.0, 8.738777, 0.0], [-1.921483, 1.092347, 19.982565]], "positions": [[-0.002024, 1.13447, 15.44673], [1.963987, 2.935332, 16.659729], [0.009462, 4.649524, 17.269144], [0.008536, 1.982546, 18.201192], [1.965613, 3.791834, 19.141534], [5.874734, 1.159717, 19.962087], [1.912669, 1.81084, 0.815321], [3.889757, 3.635546, 1.752271], [3.890152, 0.907974, 2.562662], [1.906825, 2.67641, 3.321837], [1.991032, 8.789862, 4.589282], [1.951717, 2.704255, 14.213588], [3.905455, 4.420476, 13.673164], [-0.003053, 1.754518, 12.665854], [1.951178, 3.557392, 11.742251], [1.946265, 0.924012, 10.960799], [-0.00623, 2.700002, 10.050972], [1.955152, 4.463536, 9.151021], [1.927937, 1.820405, 8.366124], [3.899518, 3.637487, 7.418987], [-0.009907, 0.932923, 6.459632], [1.914505, 2.674615, 5.859536], [1.955281, 5.497222, 15.458863], [3.919563, 7.29436, 16.667852], [1.962933, 9.012202, 17.223579], [1.96359, 6.361579, 18.226527], [3.922468, 8.164117, 19.133434], [0.021128, 5.546933, 19.980704], [3.888527, 6.197843, 0.856107], [5.859561, 7.963898, 1.753883], [5.857815, 5.331679, 2.731948], [3.890129, 7.028471, 3.354442], [3.894898, 4.401698, 4.586373], [3.904961, 7.067283, 14.228849], [5.860097, 8.786433, 13.680771], [1.951522, 6.120264, 12.667754], [3.902413, 7.918015, 11.771238], [3.902113, 5.299718, 10.941676], [1.946706, 7.059803, 10.050887], [3.901079, 8.811876, 9.199858], [3.900311, 6.203648, 8.328513], [5.867243, 7.962217, 7.423767], [1.930046, 5.331135, 6.429836], [3.899086, 7.025651, 5.829469], [3.915774, 1.134871, 15.445732], [5.872517, 2.934898, 16.653801], [3.916541, 4.649514, 17.26889], [3.920754, 1.982818, 18.201029], [5.874216, 3.802864, 19.125998], [1.965841, 1.155381, 19.929417], [5.864259, 1.810973, 0.814407], [-0.017865, 3.629422, 1.742337], [-0.016853, 0.932976, 2.707146], [5.875244, 2.676642, 3.320483], [5.798625, 8.7899, 4.588721], [5.858649, 2.704799, 14.209092], [-0.002564, 4.420044, 13.668568], [3.903395, 1.75505, 12.662625], [5.854251, 3.557512, 11.740208], [5.858578, 0.924474, 10.960071], [3.901211, 2.692161, 10.037195], [5.846379, 4.463723, 9.150905], [5.873138, 1.820319, 8.365637], [-0.009146, 3.631369, 7.430072], [3.898912, 0.909054, 6.599563], [5.881904, 2.674384, 5.858225], [5.866582, 5.498674, 15.459819], [0.008736, 7.295346, 16.661929], [5.870756, 9.015212, 17.247652], [5.873922, 6.36321, 18.230195], [0.009171, 8.163505, 19.131718], [3.912042, 5.546876, 19.979961], [-0.019483, 6.184821, 0.85471], [1.919648, 7.963056, 1.753406], [1.923435, 5.331568, 2.733085], [-0.01831, 7.052645, 3.362063], [-0.013404, 4.369923, 4.586657], [-0.002622, 7.066183, 14.219433], [1.951113, 8.787562, 13.68649], [5.856816, 6.119908, 12.667889], [-0.005032, 7.920963, 11.756332], [-0.005584, 5.299624, 10.939271], [5.856601, 7.059783, 10.050941], [-0.007011, 8.81498, 9.168119], [-0.00759, 6.19218, 8.331611], [1.932142, 7.962415, 7.423878], [5.866947, 5.331164, 6.429441], [-0.008717, 7.053344, 5.82432], [3.894653, 2.002403, 4.581171]]}}, {"cell": "clean Σ9(221) tilt boundary", "k_mesh": [4, 4, 2], "energy_eV": -670623.1949823946, "stress_GPa": [[1.4037, -0.0, 0.0], [-0.0, 0.1951, 0.0384], [0.0, 0.0384, -0.5038]], "total_site_moment_bohr_magnetons": 0.0, "start_made_by": "relaxation in the learned potential PET-OMat", "start_angstrom": {"symbols": ["Pd", "Pd", "Pd", "Pd", "Pd", "Pd", "Pd", "Pd", "Pd", "Pd", "Pd", "Pd", "Pd", "Pd", "Pd", "Pd", "Pd", "Pd", "Pd", "Pd", "Pd", "Pd", "Pd", "Pd", "Pd", "Pd", "Pd", "Pd", "Pd", "Pd", "Pd", "Pd", "Pd", "Pd", "Pd", "Pd", "Pd", "Pd", "Pd", "Pd", "Pd", "Pd", "Pd", "Pd", "Pd", "Pd", "Pd", "Pd", "Pd", "Pd", "Pd", "Pd", "Pd", "Pd", "Pd", "Pd", "Pd", "Pd", "Pd", "Pd", "Pd", "Pd", "Pd", "Pd", "Pd", "Pd", "Pd", "Pd", "Pd", "Pd", "Pd", "Pd", "Pd", "Pd", "Pd", "Pd", "Pd", "Pd", "Pd", "Pd", "Pd", "Pd", "Pd", "Pd", "Pd", "Pd", "Pd", "Pd", "Pd", "Pd", "Pd", "Pd", "Pd", "Pd", "Pd", "Pd"], "cell": [[8.290332, -0.0, -0.0], [0.0, 8.290332, -0.0], [-0.0, -0.829033, 21.45435]], "positions": [[0.69527, 4.89909, 16.166344], [2.076992, 0.810396, 17.327598], [0.69527, 3.049759, 17.936848], [2.076992, 5.432188, 18.452861], [0.69527, -0.615009, 19.150473], [2.076992, 1.679706, 19.903802], [0.69527, 4.024888, 20.475578], [2.076992, 6.334565, 21.094363], [0.69527, 1.134048, 0.386601], [2.076992, 3.443725, 1.005386], [0.69527, 5.788907, 1.577162], [2.076992, 8.083622, 2.330491], [0.69527, 2.036425, 3.028103], [2.076992, 4.418855, 3.544117], [0.69527, 6.658217, 4.153366], [2.076992, 2.569524, 5.31462], [2.076992, 7.167087, 15.620691], [0.69527, 1.235042, 15.027738], [2.076992, 3.478372, 14.340976], [0.69527, 5.801239, 13.632337], [2.076992, -0.168265, 13.031997], [0.69527, 2.124905, 12.386437], [2.076992, 4.421318, 11.703993], [0.69527, 6.730437, 11.05559], [2.076992, 0.738176, 10.425375], [0.69527, 3.047296, 9.776971], [2.076992, 5.343708, 9.094527], [0.69527, 7.636878, 8.448967], [2.076992, 1.667375, 7.848627], [0.69527, 3.990242, 7.139988], [2.076992, 6.233572, 6.453226], [0.69527, 0.301526, 5.860273], [3.458714, 4.89909, 16.166344], [4.840436, 0.810396, 17.327598], [3.458714, 3.049759, 17.936848], [4.840436, 5.432188, 18.452861], [3.458714, -0.615009, 19.150473], [4.840436, 1.679706, 19.903802], [3.458714, 4.024888, 20.475578], [4.840436, 6.334565, 21.094363], [3.458714, 1.134048, 0.386601], [4.840436, 3.443725, 1.005386], [3.458714, 5.788907, 1.577162], [4.840436, 8.083622, 2.330491], [3.458714, 2.036425, 3.028103], [4.840436, 4.418855, 3.544117], [3.458714, 6.658217, 4.153366], [4.840436, 2.569524, 5.31462], [4.840436, 7.167087, 15.620691], [3.458714, 1.235042, 15.027738], [4.840436, 3.478372, 14.340976], [3.458714, 5.801239, 13.632337], [4.840436, -0.168265, 13.031997], [3.458714, 2.124905, 12.386437], [4.840436, 4.421318, 11.703993], [3.458714, 6.730437, 11.05559], [4.840436, 0.738176, 10.425375], [3.458714, 3.047296, 9.776971], [4.840436, 5.343708, 9.094527], [3.458714, 7.636878, 8.448967], [4.840436, 1.667375, 7.848627], [3.458714, 3.990242, 7.139988], [4.840436, 6.233572, 6.453226], [3.458714, 0.301526, 5.860273], [6.222158, 4.89909, 16.166344], [7.60388, 0.810396, 17.327598], [6.222158, 3.049759, 17.936848], [7.60388, 5.432188, 18.452861], [6.222158, -0.615009, 19.150473], [7.60388, 1.679706, 19.903802], [6.222158, 4.024888, 20.475578], [7.60388, 6.334565, 21.094363], [6.222158, 1.134048, 0.386601], [7.60388, 3.443725, 1.005386], [6.222158, 5.788907, 1.577162], [7.60388, 8.083622, 2.330491], [6.222158, 2.036425, 3.028103], [7.60388, 4.418855, 3.544117], [6.222158, 6.658217, 4.153366], [7.60388, 2.569524, 5.31462], [7.60388, 7.167087, 15.620691], [6.222158, 1.235042, 15.027738], [7.60388, 3.478372, 14.340976], [6.222158, 5.801239, 13.632337], [7.60388, -0.168265, 13.031997], [6.222158, 2.124905, 12.386437], [7.60388, 4.421318, 11.703993], [6.222158, 6.730437, 11.05559], [7.60388, 0.738176, 10.425375], [6.222158, 3.047296, 9.776971], [7.60388, 5.343708, 9.094527], [6.222158, 7.636878, 8.448967], [7.60388, 1.667375, 7.848627], [6.222158, 3.990242, 7.139988], [7.60388, 6.233572, 6.453226], [6.222158, 0.301526, 5.860273]]}, "relaxed_by_dft_angstrom": {"symbols": ["Pd", "Pd", "Pd", "Pd", "Pd", "Pd", "Pd", "Pd", "Pd", "Pd", "Pd", "Pd", "Pd", "Pd", "Pd", "Pd", "Pd", "Pd", "Pd", "Pd", "Pd", "Pd", "Pd", "Pd", "Pd", "Pd", "Pd", "Pd", "Pd", "Pd", "Pd", "Pd", "Pd", "Pd", "Pd", "Pd", "Pd", "Pd", "Pd", "Pd", "Pd", "Pd", "Pd", "Pd", "Pd", "Pd", "Pd", "Pd", "Pd", "Pd", "Pd", "Pd", "Pd", "Pd", "Pd", "Pd", "Pd", "Pd", "Pd", "Pd", "Pd", "Pd", "Pd", "Pd", "Pd", "Pd", "Pd", "Pd", "Pd", "Pd", "Pd", "Pd", "Pd", "Pd", "Pd", "Pd", "Pd", "Pd", "Pd", "Pd", "Pd", "Pd", "Pd", "Pd", "Pd", "Pd", "Pd", "Pd", "Pd", "Pd", "Pd", "Pd", "Pd", "Pd", "Pd", "Pd"], "cell": [[8.290332, 0.0, 0.0], [0.0, 8.290332, 0.0], [0.0, -0.829033, 21.45435]], "positions": [[0.69527, 4.89909, 16.166344], [2.076992, 0.810396, 17.327598], [0.69527, 3.049759, 17.936848], [2.076992, 5.432188, 18.452861], [0.69527, -0.615009, 19.150473], [2.076992, 1.679706, 19.903802], [0.69527, 4.024888, 20.475578], [2.076992, 6.334565, 21.094363], [0.69527, 1.134048, 0.386601], [2.076992, 3.443725, 1.005386], [0.69527, 5.788907, 1.577162], [2.076992, 8.083622, 2.330491], [0.69527, 2.036425, 3.028103], [2.076992, 4.418855, 3.544117], [0.69527, 6.658217, 4.153366], [2.076992, 2.569524, 5.31462], [2.076992, 7.167087, 15.620691], [0.69527, 1.235042, 15.027738], [2.076992, 3.478372, 14.340976], [0.69527, 5.801239, 13.632337], [2.076992, -0.168265, 13.031997], [0.69527, 2.124905, 12.386437], [2.076992, 4.421318, 11.703993], [0.69527, 6.730437, 11.05559], [2.076992, 0.738176, 10.425375], [0.69527, 3.047296, 9.776971], [2.076992, 5.343708, 9.094527], [0.69527, 7.636878, 8.448967], [2.076992, 1.667375, 7.848627], [0.69527, 3.990242, 7.139988], [2.076992, 6.233572, 6.453226], [0.69527, 0.301526, 5.860273], [3.458714, 4.89909, 16.166344], [4.840436, 0.810396, 17.327598], [3.458714, 3.049759, 17.936848], [4.840436, 5.432188, 18.452861], [3.458714, -0.615009, 19.150473], [4.840436, 1.679706, 19.903802], [3.458714, 4.024888, 20.475578], [4.840436, 6.334565, 21.094363], [3.458714, 1.134048, 0.386601], [4.840436, 3.443725, 1.005386], [3.458714, 5.788907, 1.577162], [4.840436, 8.083622, 2.330491], [3.458714, 2.036425, 3.028103], [4.840436, 4.418855, 3.544117], [3.458714, 6.658217, 4.153366], [4.840436, 2.569524, 5.31462], [4.840436, 7.167087, 15.620691], [3.458714, 1.235042, 15.027738], [4.840436, 3.478372, 14.340976], [3.458714, 5.801239, 13.632337], [4.840436, -0.168265, 13.031997], [3.458714, 2.124905, 12.386437], [4.840436, 4.421318, 11.703993], [3.458714, 6.730437, 11.05559], [4.840436, 0.738176, 10.425375], [3.458714, 3.047296, 9.776971], [4.840436, 5.343708, 9.094527], [3.458714, 7.636878, 8.448967], [4.840436, 1.667375, 7.848627], [3.458714, 3.990242, 7.139988], [4.840436, 6.233572, 6.453226], [3.458714, 0.301526, 5.860273], [6.222158, 4.89909, 16.166344], [7.60388, 0.810396, 17.327598], [6.222158, 3.049759, 17.936848], [7.60388, 5.432188, 18.452861], [6.222158, -0.615009, 19.150473], [7.60388, 1.679706, 19.903802], [6.222158, 4.024888, 20.475578], [7.60388, 6.334565, 21.094363], [6.222158, 1.134048, 0.386601], [7.60388, 3.443725, 1.005386], [6.222158, 5.788907, 1.577162], [7.60388, 8.083622, 2.330491], [6.222158, 2.036425, 3.028103], [7.60388, 4.418855, 3.544117], [6.222158, 6.658217, 4.153366], [7.60388, 2.569524, 5.31462], [7.60388, 7.167087, 15.620691], [6.222158, 1.235042, 15.027738], [7.60388, 3.478372, 14.340976], [6.222158, 5.801239, 13.632337], [7.60388, -0.168265, 13.031997], [6.222158, 2.124905, 12.386437], [7.60388, 4.421318, 11.703993], [6.222158, 6.730437, 11.05559], [7.60388, 0.738176, 10.425375], [6.222158, 3.047296, 9.776971], [7.60388, 5.343708, 9.094527], [6.222158, 7.636878, 8.448967], [7.60388, 1.667375, 7.848627], [6.222158, 3.990242, 7.139988], [7.60388, 6.233572, 6.453226], [6.222158, 0.301526, 5.860273]]}}, {"cell": "Σ9(221) tilt boundary with one Si", "site": "interstitial, with like sites only 2.75 Å apart, 8 neighbours at 2.27–2.50 Å and the next at 3.40", "energy_from_the_grain_eV": -1.175, "k_mesh": [4, 4, 2], "energy_eV": -671265.3117483783, "stress_GPa": [[0.2176, -0.0, -0.0], [-0.0, -0.8304, -0.0284], [-0.0, -0.0284, -2.2996]], "total_site_moment_bohr_magnetons": 0.0, "start_made_by": "relaxation in the learned potential PET-OMat", "start_angstrom": {"symbols": ["Pd", "Pd", "Pd", "Pd", "Pd", "Pd", "Pd", "Pd", "Pd", "Pd", "Pd", "Pd", "Pd", "Pd", "Pd", "Pd", "Pd", "Pd", "Pd", "Pd", "Pd", "Pd", "Pd", "Pd", "Pd", "Pd", "Pd", "Pd", "Pd", "Pd", "Pd", "Pd", "Pd", "Pd", "Pd", "Pd", "Pd", "Pd", "Pd", "Pd", "Pd", "Pd", "Pd", "Pd", "Pd", "Pd", "Pd", "Pd", "Pd", "Pd", "Pd", "Pd", "Pd", "Pd", "Pd", "Pd", "Pd", "Pd", "Pd", "Pd", "Pd", "Pd", "Pd", "Pd", "Pd", "Pd", "Pd", "Pd", "Pd", "Pd", "Pd", "Pd", "Pd", "Pd", "Pd", "Pd", "Pd", "Pd", "Pd", "Pd", "Pd", "Pd", "Pd", "Pd", "Pd", "Pd", "Pd", "Pd", "Pd", "Pd", "Pd", "Pd", "Pd", "Pd", "Pd", "Pd", "Si"], "cell": [[8.290332, 0.0, 0.0], [0.0, 8.290332, 0.0], [0.0, -0.829033, 21.45435]], "positions": [[0.695744, 4.906355, 16.168416], [2.072318, 0.803116, 17.326402], [0.695744, 3.044186, 17.916203], [2.077283, 5.418936, 18.444211], [0.695744, -0.631043, 19.142774], [2.070034, 1.67289, 19.879527], [0.695744, 4.014192, 20.45471], [2.079581, 6.309083, 21.075485], [0.695744, 1.117962, 0.364822], [2.06602, 3.409798, 0.995508], [0.695744, 5.755502, 1.562645], [2.06595, 8.051608, 2.280903], [0.695744, 1.994699, 3.053519], [2.072913, 4.42001, 3.535921], [0.695744, 6.668947, 4.152408], [2.068721, 2.608065, 5.34855], [2.077799, 7.16873, 15.629962], [0.695744, 1.241986, 15.039687], [2.075119, 3.482803, 14.355435], [0.695744, 5.812443, 13.647573], [2.076576, -0.158957, 13.053982], [0.695744, 2.133691, 12.410777], [2.077574, 4.435215, 11.736583], [0.695744, 6.746335, 11.078289], [2.07536, 0.749133, 10.458281], [0.695744, 3.073165, 9.828301], [2.073698, 5.364089, 9.132439], [0.695744, 7.652815, 8.459982], [2.065009, 1.698874, 7.905452], [0.695744, 4.00187, 7.190636], [2.067501, 6.21909, 6.467103], [0.695744, 0.321058, 5.86772], [3.452397, 4.899049, 16.161612], [4.84091, 0.804546, 17.318034], [3.456993, 3.035467, 17.906534], [4.84091, 5.409422, 18.4105], [3.457125, -0.635339, 19.112377], [4.84091, 1.663886, 19.867614], [3.454512, 3.988497, 20.441495], [4.84091, 6.278628, 21.006589], [3.445626, 1.122529, 0.313975], [4.84091, 3.406086, 0.977542], [3.44401, 5.725554, 1.537578], [4.84091, 7.983379, 2.09826], [3.439877, 2.024701, 3.003139], [4.84091, 4.433892, 3.508131], [3.458441, 6.684714, 4.149506], [4.84091, 2.643248, 5.358147], [4.84091, 7.161471, 15.635161], [3.457411, 1.242763, 15.042386], [4.84091, 3.480404, 14.357659], [3.459405, 5.808702, 13.651996], [4.84091, -0.159086, 13.063492], [3.457523, 2.132582, 12.414856], [4.84091, 4.428173, 11.738191], [3.460009, 6.736442, 11.099659], [4.84091, 0.748135, 10.474241], [3.455504, 3.064444, 9.824871], [4.84091, 5.349148, 9.134258], [3.46085, 7.63534, 8.518413], [4.84091, 1.695928, 7.923839], [3.451265, 4.00353, 7.194853], [4.84091, 6.229811, 6.481001], [3.389474, 0.303355, 6.012255], [6.229422, 4.899049, 16.161612], [7.609502, 0.803116, 17.326402], [6.224827, 3.035467, 17.906534], [7.604537, 5.418936, 18.444211], [6.224695, -0.635339, 19.112377], [7.611786, 1.67289, 19.879527], [6.227308, 3.988497, 20.441495], [7.602239, 6.309083, 21.075485], [6.236194, 1.122529, 0.313975], [7.6158, 3.409798, 0.995508], [6.237809, 5.725554, 1.537578], [7.61587, 8.051608, 2.280903], [6.241943, 2.024701, 3.003139], [7.608907, 4.42001, 3.535921], [6.223379, 6.684714, 4.149506], [7.613099, 2.608065, 5.34855], [7.604021, 7.16873, 15.629962], [6.224409, 1.242763, 15.042386], [7.606701, 3.482803, 14.355435], [6.222415, 5.808702, 13.651996], [7.605244, -0.158957, 13.053982], [6.224297, 2.132582, 12.414856], [7.604245, 4.435215, 11.736583], [6.221811, 6.736442, 11.099659], [7.60646, 0.749133, 10.458281], [6.226316, 3.064444, 9.824871], [7.608122, 5.364089, 9.132439], [6.22097, 7.63534, 8.518413], [7.616811, 1.698874, 7.905452], [6.230555, 4.00353, 7.194853], [7.614319, 6.21909, 6.467103], [6.292346, 0.303355, 6.012255], [4.84091, 0.489026, 4.223991]]}, "relaxed_by_dft_angstrom": {"symbols": ["Pd", "Pd", "Pd", "Pd", "Pd", "Pd", "Pd", "Pd", "Pd", "Pd", "Pd", "Pd", "Pd", "Pd", "Pd", "Pd", "Pd", "Pd", "Pd", "Pd", "Pd", "Pd", "Pd", "Pd", "Pd", "Pd", "Pd", "Pd", "Pd", "Pd", "Pd", "Pd", "Pd", "Pd", "Pd", "Pd", "Pd", "Pd", "Pd", "Pd", "Pd", "Pd", "Pd", "Pd", "Pd", "Pd", "Pd", "Pd", "Pd", "Pd", "Pd", "Pd", "Pd", "Pd", "Pd", "Pd", "Pd", "Pd", "Pd", "Pd", "Pd", "Pd", "Pd", "Pd", "Pd", "Pd", "Pd", "Pd", "Pd", "Pd", "Pd", "Pd", "Pd", "Pd", "Pd", "Pd", "Pd", "Pd", "Pd", "Pd", "Pd", "Pd", "Pd", "Pd", "Pd", "Pd", "Pd", "Pd", "Pd", "Pd", "Pd", "Pd", "Pd", "Pd", "Pd", "Pd", "Si"], "cell": [[8.290332, 0.0, 0.0], [0.0, 8.290332, 0.0], [0.0, -0.829033, 21.45435]], "positions": [[0.695744, 4.909397, 16.167801], [2.072234, 0.783439, 17.333095], [0.695744, 3.032338, 17.907051], [2.077464, 5.405617, 18.442239], [0.695744, -0.639375, 19.147905], [2.070133, 1.674261, 19.88029], [0.695744, 4.011113, 20.452497], [2.07881, 6.308284, 21.0785], [0.695744, 1.125532, 0.359762], [2.068096, 3.419782, 0.998244], [0.695744, 5.761963, 1.565211], [2.060855, 8.064562, 2.279088], [0.695744, 2.015181, 3.046601], [2.07461, 4.427968, 3.542782], [0.695744, 6.682532, 4.149637], [2.067943, 2.597811, 5.344818], [2.077875, 7.166732, 15.61845], [0.695744, 1.240004, 15.048553], [2.074855, 3.483084, 14.360026], [0.695744, 5.812966, 13.641531], [2.076322, -0.157414, 13.049444], [0.695744, 2.138484, 12.419522], [2.077931, 4.434451, 11.738575], [0.695744, 6.740629, 11.067605], [2.075451, 0.754556, 10.469674], [0.695744, 3.073948, 9.827026], [2.073228, 5.357467, 9.121538], [0.695744, 7.651892, 8.467304], [2.065371, 1.698867, 7.914098], [0.695744, 3.995863, 7.184164], [2.069562, 6.214872, 6.455948], [0.695744, 0.316597, 5.887711], [3.452924, 4.902804, 16.159569], [4.84091, 0.784452, 17.324693], [3.457759, 3.024791, 17.895693], [4.84091, 5.396521, 18.411049], [3.456682, -0.644026, 19.118495], [4.84091, 1.664959, 19.865966], [3.454424, 3.988065, 20.43882], [4.84091, 6.278347, 21.007332], [3.445179, 1.127562, 0.311271], [4.84091, 3.414831, 0.97552], [3.445068, 5.737713, 1.536856], [4.84091, 7.998766, 2.100388], [3.442789, 2.030399, 3.004988], [4.84091, 4.438722, 3.510782], [3.4593, 6.70042, 4.142055], [4.84091, 2.637163, 5.353167], [4.84091, 7.159933, 15.622739], [3.457639, 1.241952, 15.051553], [4.84091, 3.481658, 14.361274], [3.459059, 5.81062, 13.644836], [4.84091, -0.157009, 13.059218], [3.45778, 2.136889, 12.423565], [4.84091, 4.427723, 11.740692], [3.459751, 6.731772, 11.08882], [4.84091, 0.752759, 10.48508], [3.456057, 3.06458, 9.823723], [4.84091, 5.342586, 9.127691], [3.460422, 7.633678, 8.52622], [4.84091, 1.694162, 7.930962], [3.451908, 3.998787, 7.189395], [4.84091, 6.22787, 6.480199], [3.39264, 0.30329, 6.022712], [6.228896, 4.902804, 16.159569], [7.609585, 0.783439, 17.333095], [6.224061, 3.024791, 17.895693], [7.604356, 5.405617, 18.442239], [6.225138, -0.644026, 19.118495], [7.611687, 1.674261, 19.88029], [6.227396, 3.988065, 20.43882], [7.60301, 6.308284, 21.0785], [6.236641, 1.127562, 0.311271], [7.613724, 3.419782, 0.998244], [6.236752, 5.737713, 1.536856], [7.620965, 8.064562, 2.279088], [6.23903, 2.030399, 3.004988], [7.60721, 4.427968, 3.542782], [6.22252, 6.70042, 4.142055], [7.613877, 2.597811, 5.344818], [7.603945, 7.166732, 15.61845], [6.224181, 1.241952, 15.051553], [7.606965, 3.483084, 14.360026], [6.222761, 5.81062, 13.644836], [7.605498, -0.157414, 13.049444], [6.22404, 2.136889, 12.423565], [7.603889, 4.434451, 11.738575], [6.222069, 6.731772, 11.08882], [7.606369, 0.754556, 10.469674], [6.225763, 3.06458, 9.823723], [7.608592, 5.357467, 9.121538], [6.221398, 7.633678, 8.52622], [7.616449, 1.698867, 7.914098], [6.229912, 3.998787, 7.189395], [7.612258, 6.214872, 6.455948], [6.28918, 0.30329, 6.022712], [4.84091, 0.49011, 4.230213]]}}, {"cell": "Σ9(221) tilt boundary with one Si", "site": "in place of one Pd, 0.2 Å from site 1, with like sites only 2.76 Å apart, 10 neighbours at 2.31–2.81 Å and the next at 3.76", "energy_from_the_grain_eV": -0.938, "k_mesh": [4, 4, 2], "energy_eV": -664279.3881202749, "stress_GPa": [[1.5564, -0.0, 0.0], [-0.0, 0.7998, -0.0764], [0.0, -0.0764, 0.6113]], "total_site_moment_bohr_magnetons": 0.0, "start_made_by": "relaxation in the learned potential PET-OMat", "start_angstrom": {"symbols": ["Si", "Pd", "Pd", "Pd", "Pd", "Pd", "Pd", "Pd", "Pd", "Pd", "Pd", "Pd", "Pd", "Pd", "Pd", "Pd", "Pd", "Pd", "Pd", "Pd", "Pd", "Pd", "Pd", "Pd", "Pd", "Pd", "Pd", "Pd", "Pd", "Pd", "Pd", "Pd", "Pd", "Pd", "Pd", "Pd", "Pd", "Pd", "Pd", "Pd", "Pd", "Pd", "Pd", "Pd", "Pd", "Pd", "Pd", "Pd", "Pd", "Pd", "Pd", "Pd", "Pd", "Pd", "Pd", "Pd", "Pd", "Pd", "Pd", "Pd", "Pd", "Pd", "Pd", "Pd", "Pd", "Pd", "Pd", "Pd", "Pd", "Pd", "Pd", "Pd", "Pd", "Pd", "Pd", "Pd", "Pd", "Pd", "Pd", "Pd", "Pd", "Pd", "Pd", "Pd", "Pd", "Pd", "Pd", "Pd", "Pd", "Pd", "Pd", "Pd", "Pd", "Pd", "Pd", "Pd"], "cell": [[8.290332, 0.0, 0.0], [0.0, 8.290332, 0.0], [0.0, -0.829033, 21.45435]], "positions": [[0.696214, 5.100771, 16.102234], [2.082395, 0.859473, 17.344026], [0.696214, 3.212832, 17.434242], [2.055442, 5.504396, 18.301264], [0.696214, -0.573484, 19.148831], [2.053697, 1.739138, 19.874624], [0.696214, 4.064355, 20.308487], [2.073055, 6.347533, 21.058284], [0.696214, 1.154403, 0.365589], [2.071721, 3.484902, 0.964297], [0.696214, 5.806779, 1.532932], [2.074683, 8.101459, 2.320127], [0.696214, 2.065225, 3.001348], [2.076462, 4.433234, 3.52641], [0.696214, 6.670892, 4.146369], [2.072944, 2.573509, 5.313242], [2.068407, 7.074159, 15.761551], [0.696214, 1.132637, 15.055738], [2.035891, 3.44918, 14.495574], [0.696214, 5.741693, 13.75157], [2.077647, -0.223289, 13.083227], [0.696214, 2.09357, 12.463178], [2.075369, 4.389179, 11.771797], [0.696214, 6.692881, 11.109593], [2.073021, 0.71256, 10.459321], [0.696214, 3.028006, 9.829622], [2.075375, 5.325239, 9.126933], [0.696214, 7.621101, 8.472862], [2.074979, 1.661129, 7.870394], [0.696214, 3.980099, 7.165938], [2.075906, 6.227086, 6.463078], [0.696214, 0.297637, 5.880042], [3.483552, 4.838682, 16.155254], [4.84138, 0.837416, 17.334538], [3.461704, 3.067983, 17.976591], [4.84138, 5.477254, 18.438551], [3.456319, -0.577834, 19.157084], [4.84138, 1.717211, 19.926775], [3.455289, 4.079299, 20.458826], [4.84138, 6.374719, 21.096768], [3.451683, 1.164212, 0.384509], [4.84138, 3.478952, 1.011098], [3.459609, 5.819403, 1.572178], [4.84138, 8.111834, 2.3343], [3.455985, 2.063892, 3.019331], [4.84138, 4.440245, 3.553367], [3.455583, 6.678475, 4.155905], [4.84138, 2.568045, 5.314904], [4.84138, 7.143586, 15.658773], [3.460759, 1.190399, 15.032493], [4.84138, 3.449185, 14.322001], [3.464155, 5.780029, 13.657997], [4.84138, -0.18745, 13.042773], [3.446931, 2.102542, 12.412363], [4.84138, 4.401521, 11.711694], [3.458176, 6.70794, 11.075719], [4.84138, 0.720033, 10.435593], [3.455878, 3.030151, 9.800368], [4.84138, 5.329108, 9.104692], [3.457522, 7.62338, 8.46475], [4.84138, 1.662542, 7.86143], [3.45725, 3.982124, 7.152484], [4.84138, 6.227433, 6.45659], [3.457704, 0.303673, 5.881306], [6.199208, 4.838682, 16.155254], [7.600366, 0.859473, 17.344026], [6.221056, 3.067983, 17.976591], [7.627318, 5.504396, 18.301264], [6.226442, -0.577834, 19.157084], [7.629063, 1.739138, 19.874624], [6.227472, 4.079299, 20.458826], [7.609705, 6.347533, 21.058284], [6.231078, 1.164212, 0.384509], [7.61104, 3.484902, 0.964297], [6.223151, 5.819403, 1.572178], [7.608077, 8.101459, 2.320127], [6.226776, 2.063892, 3.019331], [7.606299, 4.433234, 3.52641], [6.227178, 6.678475, 4.155905], [7.609816, 2.573509, 5.313242], [7.614354, 7.074159, 15.761551], [6.222002, 1.190399, 15.032493], [7.646869, 3.44918, 14.495574], [6.218605, 5.780029, 13.657997], [7.605114, -0.223289, 13.083227], [6.23583, 2.102542, 12.412363], [7.607392, 4.389179, 11.771797], [6.224584, 6.70794, 11.075719], [7.60974, 0.71256, 10.459321], [6.226882, 3.030151, 9.800368], [7.607386, 5.325239, 9.126933], [6.225238, 7.62338, 8.46475], [7.607781, 1.661129, 7.870394], [6.225511, 3.982124, 7.152484], [7.606855, 6.227086, 6.463078], [6.225056, 0.303673, 5.881306]]}, "relaxed_by_dft_angstrom": {"symbols": ["Si", "Pd", "Pd", "Pd", "Pd", "Pd", "Pd", "Pd", "Pd", "Pd", "Pd", "Pd", "Pd", "Pd", "Pd", "Pd", "Pd", "Pd", "Pd", "Pd", "Pd", "Pd", "Pd", "Pd", "Pd", "Pd", "Pd", "Pd", "Pd", "Pd", "Pd", "Pd", "Pd", "Pd", "Pd", "Pd", "Pd", "Pd", "Pd", "Pd", "Pd", "Pd", "Pd", "Pd", "Pd", "Pd", "Pd", "Pd", "Pd", "Pd", "Pd", "Pd", "Pd", "Pd", "Pd", "Pd", "Pd", "Pd", "Pd", "Pd", "Pd", "Pd", "Pd", "Pd", "Pd", "Pd", "Pd", "Pd", "Pd", "Pd", "Pd", "Pd", "Pd", "Pd", "Pd", "Pd", "Pd", "Pd", "Pd", "Pd", "Pd", "Pd", "Pd", "Pd", "Pd", "Pd", "Pd", "Pd", "Pd", "Pd", "Pd", "Pd", "Pd", "Pd", "Pd", "Pd"], "cell": [[8.290332, 0.0, 0.0], [0.0, 8.290332, 0.0], [0.0, -0.829033, 21.45435]], "positions": [[0.696214, 5.08936, 16.097856], [2.084475, 0.838139, 17.350272], [0.696214, 3.199544, 17.421544], [2.050634, 5.493905, 18.288698], [0.696214, -0.586795, 19.152131], [2.054483, 1.736078, 19.874221], [0.696214, 4.059672, 20.307039], [2.073133, 6.342276, 21.061683], [0.696214, 1.154214, 0.358256], [2.070888, 3.484629, 0.967316], [0.696214, 5.806849, 1.530519], [2.075662, 8.108679, 2.313302], [0.696214, 2.073579, 3.005319], [2.075955, 4.441797, 3.529993], [0.696214, 6.68791, 4.14006], [2.0729, 2.577034, 5.3164], [2.06661, 7.070383, 15.743815], [0.696214, 1.127607, 15.063102], [2.034524, 3.455273, 14.511603], [0.696214, 5.735931, 13.748699], [2.076845, -0.221272, 13.080262], [0.696214, 2.098941, 12.477106], [2.074217, 4.388153, 11.777604], [0.696214, 6.689139, 11.101971], [2.073798, 0.715406, 10.47375], [0.696214, 3.026228, 9.834062], [2.074877, 5.32093, 9.123797], [0.696214, 7.61846, 8.478405], [2.074065, 1.657464, 7.878802], [0.696214, 3.976938, 7.171312], [2.07501, 6.227896, 6.455058], [0.696214, 0.302272, 5.888379], [3.492582, 4.854539, 16.153629], [4.84138, 0.818753, 17.34159], [3.459914, 3.059157, 17.964669], [4.84138, 5.460507, 18.449542], [3.456449, -0.591181, 19.162747], [4.84138, 1.715444, 19.92523], [3.450893, 4.07473, 20.454262], [4.84138, 6.371235, 21.10488], [3.454013, 1.167597, 0.383077], [4.84138, 3.484778, 1.013582], [3.45913, 5.820264, 1.57092], [4.84138, 8.118678, 2.335178], [3.456394, 2.071642, 3.025555], [4.84138, 4.448949, 3.557745], [3.454728, 6.694117, 4.150505], [4.84138, 2.571627, 5.318298], [4.84138, 7.154335, 15.633066], [3.461055, 1.199444, 15.038452], [4.84138, 3.460635, 14.318901], [3.465919, 5.783529, 13.645717], [4.84138, -0.183279, 13.032678], [3.44611, 2.110283, 12.421794], [4.84138, 4.404594, 11.709431], [3.457572, 6.70355, 11.06418], [4.84138, 0.724513, 10.443777], [3.455016, 3.029613, 9.79985], [4.84138, 5.325334, 9.096225], [3.457248, 7.620371, 8.466933], [4.84138, 1.660002, 7.867806], [3.456759, 3.980657, 7.155084], [4.84138, 6.226759, 6.446561], [3.45829, 0.307314, 5.888441], [6.190178, 4.854539, 16.153629], [7.598286, 0.838139, 17.350272], [6.222846, 3.059157, 17.964669], [7.632126, 5.493905, 18.288698], [6.226311, -0.591181, 19.162747], [7.628277, 1.736078, 19.874221], [6.231868, 4.07473, 20.454262], [7.609628, 6.342276, 21.061683], [6.228747, 1.167597, 0.383077], [7.611872, 3.484629, 0.967316], [6.22363, 5.820264, 1.57092], [7.607098, 8.108679, 2.313302], [6.226366, 2.071642, 3.025555], [7.606806, 4.441797, 3.529993], [6.228033, 6.694117, 4.150505], [7.60986, 2.577034, 5.3164], [7.61615, 7.070383, 15.743815], [6.221706, 1.199444, 15.038452], [7.648236, 3.455273, 14.511603], [6.216842, 5.783529, 13.645717], [7.605916, -0.221272, 13.080262], [6.236651, 2.110283, 12.421794], [7.608544, 4.388153, 11.777604], [6.225189, 6.70355, 11.06418], [7.608962, 0.715406, 10.47375], [6.227744, 3.029613, 9.79985], [7.607884, 5.32093, 9.123797], [6.225512, 7.620371, 8.466933], [7.608695, 1.657464, 7.878802], [6.226001, 3.980657, 7.155084], [7.60775, 6.227896, 6.455058], [6.22447, 0.307314, 5.888441]]}}, {"cell": "Σ9(221) tilt boundary with one Si", "site": "in place of one Pd, 0.3 Å from site 2, with like sites only 2.76 Å apart, 10 neighbours at 2.31–3.06 Å and the next at 3.49", "energy_from_the_grain_eV": -0.589, "k_mesh": [4, 4, 2], "energy_eV": -664279.062420364, "stress_GPa": [[1.6684, -0.0, 0.0], [-0.0, 0.8108, -0.4046], [0.0, -0.4046, -0.0715]], "total_site_moment_bohr_magnetons": 0.0, "start_made_by": "relaxation in the learned potential PET-OMat", "start_angstrom": {"symbols": ["Pd", "Pd", "Pd", "Pd", "Pd", "Pd", "Pd", "Pd", "Pd", "Pd", "Pd", "Pd", "Pd", "Pd", "Pd", "Pd", "Pd", "Pd", "Pd", "Pd", "Pd", "Pd", "Pd", "Pd", "Pd", "Pd", "Pd", "Pd", "Pd", "Pd", "Pd", "Pd", "Pd", "Pd", "Pd", "Pd", "Pd", "Pd", "Pd", "Pd", "Pd", "Pd", "Pd", "Pd", "Pd", "Pd", "Pd", "Pd", "Pd", "Pd", "Pd", "Pd", "Pd", "Pd", "Pd", "Pd", "Pd", "Pd", "Pd", "Pd", "Pd", "Pd", "Pd", "Pd", "Pd", "Pd", "Pd", "Pd", "Pd", "Pd", "Pd", "Pd", "Pd", "Pd", "Pd", "Pd", "Pd", "Si", "Pd", "Pd", "Pd", "Pd", "Pd", "Pd", "Pd", "Pd", "Pd", "Pd", "Pd", "Pd", "Pd", "Pd", "Pd", "Pd", "Pd", "Pd"], "cell": [[8.290332, 0.0, 0.0], [0.0, 8.290332, 0.0], [0.0, -0.829033, 21.45435]], "positions": [[0.691514, 4.898888, 16.186522], [2.072579, 0.769009, 17.344581], [0.692524, 3.008948, 17.951721], [2.074957, 5.375492, 18.475851], [0.694573, -0.666081, 19.174324], [2.0802, 1.604765, 19.914037], [0.689384, 3.942047, 20.508134], [2.081233, 6.263305, 21.104116], [0.694758, 1.051116, 0.444805], [2.082137, 3.331008, 0.998667], [0.691189, 5.71777, 1.582557], [2.086881, 7.963506, 2.38563], [0.707948, 1.892907, 3.128028], [2.0068, 4.29153, 3.476952], [0.670473, 6.447236, 4.211742], [2.093124, 2.651949, 5.385585], [2.07689, 7.168668, 15.613236], [0.693761, 1.265116, 15.049474], [2.075583, 3.506452, 14.341467], [0.694979, 5.830673, 13.632664], [2.077147, -0.120695, 13.047747], [0.694206, 2.171093, 12.376135], [2.073845, 4.468112, 11.700276], [0.693854, 6.807489, 11.064654], [2.077701, 0.80468, 10.425991], [0.68865, 3.104944, 9.739265], [2.074401, 5.437751, 9.125769], [0.69193, 7.764257, 8.424417], [2.081643, 1.718511, 7.82856], [0.701179, 4.109741, 7.149379], [2.076561, 6.361809, 6.503971], [0.657479, 0.417868, 5.661441], [3.459658, 4.902734, 16.182575], [4.846737, 0.769009, 17.344581], [3.459658, 3.007535, 17.928039], [4.844359, 5.375492, 18.475851], [3.459658, -0.674352, 19.146344], [4.839116, 1.604765, 19.914037], [3.459658, 3.947241, 20.475129], [4.838084, 6.263305, 21.104116], [3.459658, 1.033648, 0.417933], [4.837179, 3.331008, 0.998667], [3.459658, 5.687102, 1.574976], [4.832435, 7.963506, 2.38563], [3.459658, 1.932336, 3.096952], [4.912517, 4.29153, 3.476952], [3.459658, 6.46803, 4.193322], [4.826192, 2.651949, 5.385585], [4.842426, 7.168668, 15.613236], [3.459658, 1.266175, 15.055146], [4.843733, 3.506452, 14.341467], [3.459658, 5.827202, 13.637435], [4.842169, -0.120695, 13.047747], [3.459658, 2.169559, 12.392765], [4.845471, 4.468112, 11.700276], [3.459658, 6.797471, 11.080885], [4.841615, 0.80468, 10.425991], [3.459658, 3.109268, 9.774829], [4.844915, 5.437751, 9.125769], [3.459658, 7.72605, 8.457523], [4.837673, 1.718511, 7.82856], [3.459658, 4.097248, 7.179482], [4.842755, 6.361809, 6.503971], [3.459658, 0.331911, 5.745498], [6.227802, 4.898888, 16.186522], [7.604824, 0.768299, 17.355659], [6.226793, 3.008948, 17.951721], [7.604824, 5.374334, 18.491847], [6.224743, -0.666081, 19.174324], [7.604824, 1.619346, 19.96818], [6.229932, 3.942047, 20.508134], [7.604824, 6.280839, 21.118043], [6.224558, 1.051116, 0.444805], [7.604824, 3.35747, 1.206011], [6.228127, 5.71777, 1.582557], [7.604824, 7.984685, 2.408686], [6.211368, 1.892907, 3.128028], [7.604824, 4.574698, 3.297611], [6.248843, 6.447236, 4.211742], [7.604824, 3.084107, 5.082982], [7.604824, 7.17565, 15.60858], [6.225555, 1.265116, 15.049474], [7.604824, 3.508219, 14.332962], [6.224337, 5.830673, 13.632664], [7.604824, -0.116755, 13.034695], [6.22511, 2.171093, 12.376135], [7.604824, 4.471988, 11.687706], [6.225462, 6.807489, 11.064654], [7.604824, 0.816592, 10.390295], [6.230666, 3.104944, 9.739265], [7.604824, 5.44415, 9.110801], [6.227386, 7.764257, 8.424417], [7.604824, 1.780966, 7.682608], [6.218138, 4.109741, 7.149379], [7.604824, 6.394035, 6.524172], [6.261837, 0.417868, 5.661441]]}, "relaxed_by_dft_angstrom": {"symbols": ["Pd", "Pd", "Pd", "Pd", "Pd", "Pd", "Pd", "Pd", "Pd", "Pd", "Pd", "Pd", "Pd", "Pd", "Pd", "Pd", "Pd", "Pd", "Pd", "Pd", "Pd", "Pd", "Pd", "Pd", "Pd", "Pd", "Pd", "Pd", "Pd", "Pd", "Pd", "Pd", "Pd", "Pd", "Pd", "Pd", "Pd", "Pd", "Pd", "Pd", "Pd", "Pd", "Pd", "Pd", "Pd", "Pd", "Pd", "Pd", "Pd", "Pd", "Pd", "Pd", "Pd", "Pd", "Pd", "Pd", "Pd", "Pd", "Pd", "Pd", "Pd", "Pd", "Pd", "Pd", "Pd", "Pd", "Pd", "Pd", "Pd", "Pd", "Pd", "Pd", "Pd", "Pd", "Pd", "Pd", "Pd", "Si", "Pd", "Pd", "Pd", "Pd", "Pd", "Pd", "Pd", "Pd", "Pd", "Pd", "Pd", "Pd", "Pd", "Pd", "Pd", "Pd", "Pd", "Pd"], "cell": [[8.290332, 0.0, 0.0], [0.0, 8.290332, 0.0], [0.0, -0.829033, 21.45435]], "positions": [[0.690773, 4.90476, 16.188337], [2.073203, 0.75212, 17.347458], [0.69447, 2.99818, 17.94044], [2.076239, 5.36418, 18.476728], [0.694276, -0.67408, 19.175375], [2.078528, 1.603598, 19.915067], [0.688475, 3.935478, 20.504133], [2.081635, 6.258486, 21.102964], [0.693125, 1.056295, 0.436237], [2.082936, 3.329328, 1.005765], [0.693759, 5.712544, 1.576073], [2.087741, 7.970535, 2.368687], [0.707557, 1.887975, 3.138314], [1.999859, 4.299707, 3.48497], [0.675133, 6.477047, 4.199204], [2.091723, 2.645187, 5.387812], [2.077011, 7.16717, 15.602784], [0.693691, 1.261983, 15.054559], [2.075476, 3.507671, 14.346647], [0.694472, 5.83258, 13.627638], [2.076686, -0.119463, 13.042212], [0.693494, 2.175532, 12.382922], [2.073489, 4.468772, 11.707148], [0.69322, 6.804458, 11.051493], [2.07836, 0.807027, 10.435298], [0.688763, 3.105843, 9.74191], [2.075557, 5.430349, 9.124019], [0.691124, 7.762834, 8.424392], [2.080791, 1.719232, 7.839747], [0.70232, 4.105743, 7.151], [2.076287, 6.352972, 6.502558], [0.656812, 0.418771, 5.686682], [3.459658, 4.905925, 16.184838], [4.846113, 0.75212, 17.347458], [3.459658, 2.997852, 17.921731], [4.843077, 5.36418, 18.476728], [3.459658, -0.68123, 19.146932], [4.840788, 1.603598, 19.915067], [3.459658, 3.939761, 20.47629], [4.837681, 6.258486, 21.102964], [3.459658, 1.03678, 0.406312], [4.83638, 3.329328, 1.005765], [3.459658, 5.683395, 1.577534], [4.831575, 7.970535, 2.368687], [3.459658, 1.942856, 3.094865], [4.919457, 4.299707, 3.48497], [3.459658, 6.499425, 4.186718], [4.827593, 2.645187, 5.387812], [4.842305, 7.16717, 15.602784], [3.459658, 1.26489, 15.062349], [4.84384, 3.507671, 14.346647], [3.459658, 5.828676, 13.634811], [4.84263, -0.119463, 13.042212], [3.459658, 2.171223, 12.401777], [4.845827, 4.468772, 11.707148], [3.459658, 6.793274, 11.074732], [4.840956, 0.807027, 10.435298], [3.459658, 3.108017, 9.781021], [4.843759, 5.430349, 9.124019], [3.459658, 7.720605, 8.466226], [4.838525, 1.719232, 7.839747], [3.459658, 4.08554, 7.182654], [4.843029, 6.352972, 6.502558], [3.459658, 0.332334, 5.781657], [6.228543, 4.90476, 16.188337], [7.604824, 0.752376, 17.357341], [6.224846, 2.99818, 17.94044], [7.604824, 5.358385, 18.494236], [6.22504, -0.67408, 19.175375], [7.604824, 1.619829, 19.963448], [6.230841, 3.935478, 20.504133], [7.604824, 6.278549, 21.118311], [6.226191, 1.056295, 0.436237], [7.604824, 3.357824, 1.208603], [6.225557, 5.712544, 1.576073], [7.604824, 7.990241, 2.390035], [6.21176, 1.887975, 3.138314], [7.604824, 4.614059, 3.286155], [6.244183, 6.477047, 4.199204], [7.604824, 3.138222, 5.064097], [7.604824, 7.174398, 15.597684], [6.225625, 1.261983, 15.054559], [7.604824, 3.509327, 14.337274], [6.224844, 5.83258, 13.627638], [7.604824, -0.115863, 13.029198], [6.225822, 2.175532, 12.382922], [7.604824, 4.474179, 11.690213], [6.226096, 6.804458, 11.051493], [7.604824, 0.820099, 10.397385], [6.230553, 3.105843, 9.74191], [7.604824, 5.442142, 9.100492], [6.228192, 7.762834, 8.424392], [7.604824, 1.789122, 7.692167], [6.216996, 4.105743, 7.151], [7.604824, 6.389673, 6.510836], [6.262504, 0.418771, 5.686682]]}}, {"cell": "clean Σ5(100) twist boundary", "k_mesh": [4, 4, 2], "energy_eV": -698565.9906423743, "stress_GPa": [[2.1605, 0.0, -0.0], [0.0, 2.1605, -0.0], [-0.0, -0.0, -0.3227]], "total_site_moment_bohr_magnetons": 0.0, "start_made_by": "relaxation in the learned potential PET-OMat", "start_angstrom": {"symbols": ["Pd", "Pd", "Pd", "Pd", "Pd", "Pd", "Pd", "Pd", "Pd", "Pd", "Pd", "Pd", "Pd", "Pd", "Pd", "Pd", "Pd", "Pd", "Pd", "Pd", "Pd", "Pd", "Pd", "Pd", "Pd", "Pd", "Pd", "Pd", "Pd", "Pd", "Pd", "Pd", "Pd", "Pd", "Pd", "Pd", "Pd", "Pd", "Pd", "Pd", "Pd", "Pd", "Pd", "Pd", "Pd", "Pd", "Pd", "Pd", "Pd", "Pd", "Pd", "Pd", "Pd", "Pd", "Pd", "Pd", "Pd", "Pd", "Pd", "Pd", "Pd", "Pd", "Pd", "Pd", "Pd", "Pd", "Pd", "Pd", "Pd", "Pd", "Pd", "Pd", "Pd", "Pd", "Pd", "Pd", "Pd", "Pd", "Pd", "Pd", "Pd", "Pd", "Pd", "Pd", "Pd", "Pd", "Pd", "Pd", "Pd", "Pd", "Pd", "Pd", "Pd", "Pd", "Pd", "Pd", "Pd", "Pd", "Pd", "Pd"], "cell": [[8.290332, -2.763444, 0.0], [2.763444, 8.290332, 0.0], [0.0, 0.0, 20.149965]], "positions": [[8.56476, 2.975949, 16.29639], [3.108449, 2.921573, 16.29639], [2.983496, 5.668816, 16.29639], [0.290629, 0.087552, 16.29639], [8.57286, 0.150028, 16.052648], [9.954582, 4.295194, 18.255777], [4.441888, 4.322598, 18.193083], [7.218542, 1.517556, 18.193083], [1.636847, 1.545944, 18.193083], [1.650056, 4.267791, 18.193083], [0.291042, 0.158407, 0.010565], [8.57286, 0.150028, 0.010565], [8.564347, 2.905094, 0.010565], [3.037594, 2.921986, 0.010565], [3.054351, 5.668403, 0.010565], [1.636847, 1.545944, 1.978013], [1.650056, 4.267791, 1.978013], [9.954582, 4.295194, 1.915319], [4.441888, 4.322598, 1.978013], [7.218542, 1.517556, 1.978013], [3.108449, 2.921573, 3.874706], [2.983496, 5.668816, 3.874706], [5.817517, 2.850996, 3.874706], [8.57286, 0.150028, 4.118448], [8.56476, 2.975949, 3.874706], [8.25255, 2.039318, 13.949689], [2.171818, 3.233783, 13.949689], [9.954582, 4.295194, 14.193431], [6.683571, -0.170282, 13.949689], [0.602839, 1.024183, 13.949689], [1.945682, 5.154667, 12.052995], [4.146263, 3.435722, 12.052995], [6.331666, 1.813182, 12.052995], [8.57286, 0.150028, 11.990302], [8.050611, 4.013763, 12.052995], [6.626639, -0.1281, 10.085548], [0.560657, 0.967251, 10.085548], [8.294732, 2.09625, 10.085548], [2.22875, 3.191601, 10.085548], [9.954582, 4.295194, 10.085548], [8.57286, 0.150028, 8.180794], [2.523723, 1.250319, 8.118101], [1.945682, 5.154667, 8.118101], [4.146263, 3.435722, 8.118101], [6.331666, 1.813182, 8.118101], [2.171818, 3.233783, 6.221407], [9.954582, 4.295194, 5.977665], [6.683571, -0.170282, 6.221407], [0.602839, 1.024183, 6.221407], [8.25255, 2.039318, 6.221407], [3.037872, 0.212505, 16.29639], [8.635337, 5.685017, 16.29639], [5.74694, 0.141928, 16.29639], [5.817517, 2.850996, 16.29639], [5.809416, 5.676916, 16.052648], [4.427694, 1.53175, 18.255777], [7.205332, -1.20429, 18.193083], [4.455098, 7.044445, 18.193083], [7.163735, 4.309388, 18.193083], [4.4135, -1.259097, 18.193083], [5.81793, 2.921851, 0.010565], [5.809416, 5.676916, 0.010565], [3.037459, 0.14165, 0.010565], [8.564482, 5.68543, 0.010565], [5.817795, 0.141515, 0.010565], [7.163735, 4.309388, 1.978013], [4.4135, -1.259097, 1.978013], [4.427694, 1.53175, 1.915319], [7.205332, -1.20429, 1.978013], [4.455098, 7.044445, 1.978013], [8.635337, 5.685017, 3.874706], [5.74694, 0.141928, 3.874706], [0.290629, 0.087552, 3.874706], [5.809416, 5.676916, 4.118448], [3.037872, 0.212505, 3.874706], [2.725662, -0.724126, 13.949689], [7.698706, 5.997227, 13.949689], [4.427694, 1.53175, 14.193431], [3.920127, 5.356606, 13.949689], [6.129727, 3.787627, 13.949689], [4.709126, -0.372221, 12.052995], [6.909707, -2.091166, 12.052995], [3.568222, 7.34007, 12.052995], [5.809416, 5.676916, 11.990302], [2.523723, 1.250319, 12.052995], [3.863195, 5.398788, 10.085548], [6.087545, 3.730695, 10.085548], [2.767844, -0.667194, 10.085548], [7.755638, 5.955045, 10.085548], [4.427694, 1.53175, 10.085548], [5.809416, 5.676916, 8.180794], [8.050611, 4.013763, 8.118101], [4.709126, -0.372221, 8.118101], [6.909707, -2.091166, 8.118101], [3.568222, 7.34007, 8.118101], [7.698706, 5.997227, 6.221407], [4.427694, 1.53175, 5.977665], [3.920127, 5.356606, 6.221407], [6.129727, 3.787627, 6.221407], [2.725662, -0.724126, 6.221407]]}, "relaxed_by_dft_angstrom": {"symbols": ["Pd", "Pd", "Pd", "Pd", "Pd", "Pd", "Pd", "Pd", "Pd", "Pd", "Pd", "Pd", "Pd", "Pd", "Pd", "Pd", "Pd", "Pd", "Pd", "Pd", "Pd", "Pd", "Pd", "Pd", "Pd", "Pd", "Pd", "Pd", "Pd", "Pd", "Pd", "Pd", "Pd", "Pd", "Pd", "Pd", "Pd", "Pd", "Pd", "Pd", "Pd", "Pd", "Pd", "Pd", "Pd", "Pd", "Pd", "Pd", "Pd", "Pd", "Pd", "Pd", "Pd", "Pd", "Pd", "Pd", "Pd", "Pd", "Pd", "Pd", "Pd", "Pd", "Pd", "Pd", "Pd", "Pd", "Pd", "Pd", "Pd", "Pd", "Pd", "Pd", "Pd", "Pd", "Pd", "Pd", "Pd", "Pd", "Pd", "Pd", "Pd", "Pd", "Pd", "Pd", "Pd", "Pd", "Pd", "Pd", "Pd", "Pd", "Pd", "Pd", "Pd", "Pd", "Pd", "Pd", "Pd", "Pd", "Pd", "Pd"], "cell": [[8.290332, -2.763444, 0.0], [2.763444, 8.290332, 0.0], [0.0, 0.0, 20.149965]], "positions": [[8.561936, 2.984952, 16.293233], [3.117452, 2.924397, 16.293233], [2.974493, 5.665992, 16.293233], [0.293453, 0.078549, 16.293233], [8.57286, 0.150028, 16.050389], [9.954582, 4.295194, 18.257148], [4.439693, 4.324836, 18.194437], [7.22078, 1.519752, 18.194437], [1.634609, 1.543749, 18.194437], [1.652252, 4.265553, 18.194437], [0.287101, 0.160391, 0.010565], [8.57286, 0.150028, 0.010565], [8.568288, 2.90311, 0.010565], [3.03561, 2.918045, 0.010565], [3.056334, 5.672344, 0.010565], [1.634609, 1.543749, 1.976659], [1.652252, 4.265553, 1.976659], [9.954582, 4.295194, 1.913948], [4.439693, 4.324836, 1.976659], [7.22078, 1.519752, 1.976659], [3.117452, 2.924397, 3.877863], [2.974493, 5.665992, 3.877863], [5.820341, 2.841993, 3.877863], [8.57286, 0.150028, 4.120707], [8.561936, 2.984952, 3.877863], [8.244889, 2.03381, 13.952845], [2.16631, 3.241444, 13.952845], [9.954582, 4.295194, 14.19569], [6.689079, -0.177943, 13.952845], [0.6105, 1.029691, 13.952845], [1.948781, 5.15514, 12.051642], [4.143164, 3.435249, 12.051642], [6.331193, 1.816281, 12.051642], [8.57286, 0.150028, 11.988931], [8.051084, 4.010664, 12.051642], [6.627417, -0.123757, 10.085548], [0.556313, 0.968029, 10.085548], [8.299075, 2.095472, 10.085548], [2.227972, 3.187257, 10.085548], [9.954582, 4.295194, 10.085548], [8.57286, 0.150028, 8.182165], [2.524196, 1.24722, 8.119454], [1.948781, 5.15514, 8.119454], [4.143164, 3.435249, 8.119454], [6.331193, 1.816281, 8.119454], [2.16631, 3.241444, 6.21825], [9.954582, 4.295194, 5.975406], [6.689079, -0.177943, 6.21825], [0.6105, 1.029691, 6.21825], [8.244889, 2.03381, 6.21825], [3.035048, 0.221508, 16.293233], [8.64434, 5.687841, 16.293233], [5.737937, 0.139104, 16.293233], [5.820341, 2.841993, 16.293233], [5.809416, 5.676916, 16.050389], [4.427694, 1.53175, 18.257148], [7.203137, -1.202052, 18.194437], [4.457336, 7.04664, 18.194437], [7.161497, 4.307193, 18.194437], [4.415696, -1.261335, 18.194437], [5.813989, 2.923835, 0.010565], [5.809416, 5.676916, 0.010565], [3.0414, 0.139666, 0.010565], [8.562498, 5.681489, 0.010565], [5.819778, 0.145456, 0.010565], [7.161497, 4.307193, 1.976659], [4.415696, -1.261335, 1.976659], [4.427694, 1.53175, 1.913948], [7.203137, -1.202052, 1.976659], [4.457336, 7.04664, 1.976659], [8.64434, 5.687841, 3.877863], [5.737937, 0.139104, 3.877863], [0.293453, 0.078549, 3.877863], [5.809416, 5.676916, 4.120707], [3.035048, 0.221508, 3.877863], [2.718001, -0.729634, 13.952845], [7.693198, 6.004888, 13.952845], [4.427694, 1.53175, 14.19569], [3.925635, 5.348945, 13.952845], [6.137388, 3.793135, 13.952845], [4.712225, -0.371748, 12.051642], [6.906608, -2.091639, 12.051642], [3.567749, 7.343169, 12.051642], [5.809416, 5.676916, 11.988931], [2.524196, 1.24722, 12.051642], [3.863973, 5.403131, 10.085548], [6.083201, 3.731473, 10.085548], [2.772187, -0.667972, 10.085548], [7.75486, 5.950701, 10.085548], [4.427694, 1.53175, 10.085548], [5.809416, 5.676916, 8.182165], [8.051084, 4.010664, 8.119454], [4.712225, -0.371748, 8.119454], [6.906608, -2.091639, 8.119454], [3.567749, 7.343169, 8.119454], [7.693198, 6.004888, 6.21825], [4.427694, 1.53175, 5.975406], [3.925635, 5.348945, 6.21825], [6.137388, 3.793135, 6.21825], [2.718001, -0.729634, 6.21825]]}}, {"cell": "Σ5(100) twist boundary with one Si", "site": "interstitial, with the grains slid, 10 neighbours at 2.33–3.06 Å and the next at 4.12", "energy_from_the_grain_eV": -1.173, "k_mesh": [4, 4, 2], "energy_eV": -699208.1309565088, "stress_GPa": [[0.8409, -0.0087, 0.4721], [-0.0087, 0.8178, -0.1574], [0.4721, -0.1574, -1.6737]], "total_site_moment_bohr_magnetons": 0.0, "start_made_by": "relaxation in the learned potential PET-OMat", "start_angstrom": {"symbols": ["Pd", "Pd", "Pd", "Pd", "Pd", "Pd", "Pd", "Pd", "Pd", "Pd", "Pd", "Pd", "Pd", "Pd", "Pd", "Pd", "Pd", "Pd", "Pd", "Pd", "Pd", "Pd", "Pd", "Pd", "Pd", "Pd", "Pd", "Pd", "Pd", "Pd", "Pd", "Pd", "Pd", "Pd", "Pd", "Pd", "Pd", "Pd", "Pd", "Pd", "Pd", "Pd", "Pd", "Pd", "Pd", "Pd", "Pd", "Pd", "Pd", "Pd", "Pd", "Pd", "Pd", "Pd", "Pd", "Pd", "Pd", "Pd", "Pd", "Pd", "Pd", "Pd", "Pd", "Pd", "Pd", "Pd", "Pd", "Pd", "Pd", "Pd", "Pd", "Pd", "Pd", "Pd", "Pd", "Pd", "Pd", "Pd", "Pd", "Pd", "Pd", "Pd", "Pd", "Pd", "Pd", "Pd", "Pd", "Pd", "Pd", "Pd", "Pd", "Pd", "Pd", "Pd", "Pd", "Pd", "Pd", "Pd", "Pd", "Pd", "Si"], "cell": [[8.290332, -2.763444, 0.0], [2.763444, 8.290332, 0.0], [0.0, 0.0, 20.149965]], "positions": [[8.299193, 3.132178, 16.24887], [2.765725, 3.033535, 16.364312], [2.768059, 5.72293, 16.242224], [-0.07294, 0.181147, 16.278336], [8.375551, 0.201189, 16.169496], [9.685262, 4.37749, 18.266867], [4.123482, 4.449858, 18.267023], [6.903373, 1.624756, 18.169624], [1.345259, 1.61719, 18.241233], [1.355184, 4.397642, 18.228796], [0.002569, 0.250147, 0.039425], [8.277211, 0.259364, 0.017356], [8.27475, 2.999093, 0.019276], [2.743736, 3.014754, 0.035304], [2.759432, 5.789159, 0.04675], [1.364171, 1.622815, 1.968271], [1.353727, 4.39123, 1.98186], [9.683832, 4.373586, 1.943426], [4.156222, 4.421824, 1.964199], [6.93538, 1.621756, 2.003022], [2.824345, 3.020292, 3.813115], [2.757898, 5.716818, 3.926885], [5.487289, 2.946492, 3.882114], [8.387088, 0.236236, 4.035301], [8.261073, 3.117045, 3.953556], [8.725108, 1.967705, 13.897969], [2.505023, 3.120435, 13.868038], [10.205153, 4.292183, 14.074387], [6.937742, -0.378621, 13.960416], [0.97711, 0.931545, 14.018122], [2.268612, 5.068148, 11.965328], [4.451921, 3.365396, 12.003555], [6.63997, 1.712557, 12.062727], [8.86446, 0.033835, 11.969714], [8.327767, 3.922942, 11.983322], [6.913823, -0.209625, 10.06649], [0.837495, 0.872999, 10.043115], [8.57513, 1.988726, 10.06603], [2.511345, 3.092217, 10.047081], [10.249255, 4.20584, 10.038366], [8.820666, 0.055402, 8.147849], [2.779835, 1.150927, 8.114114], [2.225599, 5.065366, 8.118185], [4.449239, 3.359393, 8.100525], [6.612564, 1.729361, 8.079362], [2.450181, 3.145013, 6.26927], [10.141272, 4.253614, 6.047505], [6.881413, -0.26019, 6.157903], [0.91899, 0.963938, 6.129243], [8.565879, 1.920294, 6.200271], [2.674721, 0.365674, 16.214229], [8.31952, 5.768527, 16.361358], [5.410449, 0.130476, 16.271934], [5.388352, 3.079957, 16.334381], [5.599001, 5.827567, 16.157963], [4.116547, 1.616472, 18.262636], [6.902139, -1.121784, 18.23811], [4.150876, 7.163247, 18.194747], [6.879367, 4.405741, 18.249029], [4.096772, -1.137117, 18.240365], [5.520946, 3.006789, 0.016355], [5.511915, 5.784954, 0.04402], [2.751285, 0.235069, 0.03927], [8.280384, 5.775343, 0.034386], [5.530981, 0.251322, 0.015895], [6.889734, 4.377568, 1.961608], [4.12796, -1.137002, 1.983781], [4.164523, 1.60745, 1.934537], [6.92283, -1.097759, 1.959757], [4.175645, 7.149806, 2.020761], [8.351796, 5.783512, 3.81326], [5.526571, 0.191424, 3.924483], [-0.040415, 0.187292, 3.885203], [5.626965, 5.758383, 4.03488], [2.740653, 0.356716, 3.953142], [3.064523, -0.864675, 13.954014], [7.993314, 5.877261, 13.870992], [4.608087, 1.45701, 14.062854], [4.116795, 5.273352, 13.990126], [6.427767, 3.755988, 13.98348], [4.993033, -0.485414, 11.994242], [7.228127, -2.180902, 11.991986], [3.87473, 7.255296, 12.037604], [6.0661, 5.583878, 11.965483], [2.79159, 1.13508, 11.991119], [4.163432, 5.321159, 10.035635], [6.367469, 3.634854, 10.06311], [3.045515, -0.76417, 10.04296], [8.028712, 5.859232, 10.047999], [4.721664, 1.444547, 10.06503], [6.064901, 5.579896, 8.138959], [8.302569, 3.906623, 8.120776], [4.990895, -0.45378, 8.122627], [7.203245, -2.162098, 8.098603], [3.84685, 7.259404, 8.061623], [7.976484, 5.908615, 6.269125], [4.619886, 1.49197, 6.047084], [4.121255, 5.262366, 6.1555], [6.449183, 3.72101, 6.128829], [3.04219, -0.840243, 6.197182], [6.771617, 1.668494, 15.116175]]}, "relaxed_by_dft_angstrom": {"symbols": ["Pd", "Pd", "Pd", "Pd", "Pd", "Pd", "Pd", "Pd", "Pd", "Pd", "Pd", "Pd", "Pd", "Pd", "Pd", "Pd", "Pd", "Pd", "Pd", "Pd", "Pd", "Pd", "Pd", "Pd", "Pd", "Pd", "Pd", "Pd", "Pd", "Pd", "Pd", "Pd", "Pd", "Pd", "Pd", "Pd", "Pd", "Pd", "Pd", "Pd", "Pd", "Pd", "Pd", "Pd", "Pd", "Pd", "Pd", "Pd", "Pd", "Pd", "Pd", "Pd", "Pd", "Pd", "Pd", "Pd", "Pd", "Pd", "Pd", "Pd", "Pd", "Pd", "Pd", "Pd", "Pd", "Pd", "Pd", "Pd", "Pd", "Pd", "Pd", "Pd", "Pd", "Pd", "Pd", "Pd", "Pd", "Pd", "Pd", "Pd", "Pd", "Pd", "Pd", "Pd", "Pd", "Pd", "Pd", "Pd", "Pd", "Pd", "Pd", "Pd", "Pd", "Pd", "Pd", "Pd", "Pd", "Pd", "Pd", "Pd", "Si"], "cell": [[8.290332, -2.763444, 0.0], [2.763444, 8.290332, 0.0], [0.0, 0.0, 20.149965]], "positions": [[8.299287, 3.119719, 16.254662], [2.759603, 3.033642, 16.369828], [2.767207, 5.726046, 16.242184], [-0.089862, 0.199477, 16.272273], [8.375249, 0.204437, 16.174417], [9.684733, 4.379264, 18.265616], [4.128496, 4.448831, 18.267556], [6.90084, 1.620566, 18.170385], [1.345251, 1.619745, 18.24253], [1.356966, 4.403862, 18.234116], [0.006284, 0.246618, 0.039904], [8.277727, 0.258632, 0.018572], [8.272468, 3.000798, 0.020219], [2.747655, 3.019742, 0.034664], [2.760566, 5.788187, 0.046839], [1.366144, 1.624548, 1.966535], [1.352369, 4.395011, 1.981732], [9.685584, 4.374, 1.943074], [4.158664, 4.421169, 1.963269], [6.933695, 1.618029, 2.008586], [2.821232, 3.016306, 3.809206], [2.759909, 5.714877, 3.927968], [5.478131, 2.955904, 3.883183], [8.395962, 0.231865, 4.033573], [8.25952, 3.111247, 3.950562], [8.729211, 1.97491, 13.897173], [2.509985, 3.116848, 13.862523], [10.208151, 4.286311, 14.064609], [6.935582, -0.372243, 13.961023], [0.974523, 0.924257, 14.013357], [2.263984, 5.070335, 11.964794], [4.454226, 3.371442, 11.998234], [6.639482, 1.707686, 12.061965], [8.865877, 0.032879, 11.969227], [8.329482, 3.925355, 11.979075], [6.912711, -0.212397, 10.066018], [0.84308, 0.872534, 10.041881], [8.56946, 1.988819, 10.065916], [2.511204, 3.098559, 10.047721], [10.250476, 4.206548, 10.03731], [8.819262, 0.056766, 8.147901], [2.779296, 1.153497, 8.11585], [2.223253, 5.066306, 8.119116], [4.452594, 3.361602, 8.100653], [6.611676, 1.725369, 8.073799], [2.450281, 3.139957, 6.273179], [10.130789, 4.255885, 6.050013], [6.8786, -0.261282, 6.156924], [0.915614, 0.959315, 6.133811], [8.578852, 1.922331, 6.199202], [2.672419, 0.358292, 16.218993], [8.300752, 5.766599, 16.368324], [5.416003, 0.134283, 16.271327], [5.389392, 3.088183, 16.335177], [5.593081, 5.824668, 16.167741], [4.114841, 1.616558, 18.263123], [6.904175, -1.124354, 18.240184], [4.144439, 7.163071, 18.188779], [6.879442, 4.408701, 18.253275], [4.093214, -1.13077, 18.245591], [5.525538, 3.00346, 0.016469], [5.511363, 5.786252, 0.045075], [2.746539, 0.238048, 0.040504], [8.283511, 5.778741, 0.034419], [5.530207, 0.248437, 0.016367], [6.891619, 4.377693, 1.961185], [4.127638, -1.134208, 1.981502], [4.166464, 1.607699, 1.934484], [6.925997, -1.098109, 1.961238], [4.174249, 7.146602, 2.027622], [8.349861, 5.778811, 3.809609], [5.528165, 0.188863, 3.925461], [-0.047499, 0.196556, 3.88684], [5.636714, 5.75391, 4.032372], [2.74058, 0.350993, 3.948574], [3.089058, -0.860163, 13.960077], [8.007172, 5.864459, 13.864027], [4.610278, 1.459427, 14.057933], [4.119345, 5.275334, 13.990166], [6.420216, 3.746076, 13.977688], [4.989862, -0.48625, 11.992166], [7.234781, -2.177959, 11.986759], [3.879773, 7.251293, 12.043571], [6.067586, 5.58498, 11.966734], [2.793129, 1.137119, 11.989821], [4.161942, 5.321062, 10.035547], [6.370319, 3.634847, 10.062166], [3.040426, -0.764763, 10.042481], [8.02825, 5.863828, 10.047967], [4.720812, 1.44427, 10.063813], [6.063748, 5.581279, 8.139311], [8.301136, 3.907854, 8.1212], [4.988152, -0.452161, 8.121147], [7.205179, -2.160055, 8.100884], [3.846044, 7.256003, 8.054763], [7.975212, 5.903694, 6.272776], [4.610164, 1.493797, 6.048812], [4.118481, 5.262019, 6.154417], [6.446947, 3.715438, 6.131823], [3.053415, -0.837082, 6.195545], [6.77041, 1.664874, 15.116175]]}}, {"cell": "Σ5(100) twist boundary with one Si", "site": "in place of one Pd, with the grains slid, 9 neighbours at 2.36–2.49 Å and the next at 3.51", "energy_from_the_grain_eV": -0.98, "k_mesh": [4, 4, 2], "energy_eV": -692222.2510291279, "stress_GPa": [[2.6473, -0.0008, 0.0414], [-0.0008, 2.6514, 0.0255], [0.0414, 0.0255, -0.0257]], "total_site_moment_bohr_magnetons": 0.0, "start_made_by": "relaxation in the learned potential PET-OMat", "start_angstrom": {"symbols": ["Pd", "Pd", "Pd", "Pd", "Pd", "Pd", "Pd", "Pd", "Pd", "Pd", "Pd", "Pd", "Pd", "Pd", "Pd", "Pd", "Pd", "Pd", "Pd", "Pd", "Pd", "Pd", "Pd", "Pd", "Pd", "Pd", "Pd", "Pd", "Pd", "Pd", "Pd", "Pd", "Pd", "Pd", "Pd", "Pd", "Pd", "Pd", "Pd", "Pd", "Pd", "Pd", "Pd", "Pd", "Pd", "Pd", "Pd", "Pd", "Pd", "Pd", "Pd", "Pd", "Pd", "Pd", "Pd", "Pd", "Pd", "Pd", "Pd", "Pd", "Pd", "Pd", "Pd", "Pd", "Pd", "Pd", "Pd", "Pd", "Pd", "Pd", "Pd", "Pd", "Pd", "Pd", "Pd", "Pd", "Pd", "Si", "Pd", "Pd", "Pd", "Pd", "Pd", "Pd", "Pd", "Pd", "Pd", "Pd", "Pd", "Pd", "Pd", "Pd", "Pd", "Pd", "Pd", "Pd", "Pd", "Pd", "Pd", "Pd"], "cell": [[8.290332, -2.763444, 0.0], [2.763444, 8.290332, 0.0], [0.0, 0.0, 20.149965]], "positions": [[9.255589, 2.31522, 16.210187], [3.750893, 2.236552, 15.942013], [3.734954, 4.966001, 16.26232], [0.918621, -0.56182, 16.219554], [9.296118, -0.540533, 16.2588], [10.666332, 3.591858, 18.233633], [5.107757, 3.616181, 18.17117], [7.898162, 0.857236, 18.179092], [2.387377, 0.84938, 18.167531], [2.369406, 3.589989, 18.167164], [0.998427, -0.538288, 0.008275], [9.291016, -0.524301, -0.003426], [9.270199, 2.218574, 0.007861], [3.747805, 2.230106, 0.00493], [3.756321, 4.988732, -0.003097], [2.359412, 0.830866, 1.956253], [2.349599, 3.623019, 1.955268], [10.680114, 3.595852, 1.945034], [5.140523, 3.640537, 1.951759], [7.901672, 0.858418, 1.997535], [3.762148, 2.244386, 3.819888], [3.765764, 4.924269, 3.944727], [6.440296, 2.203203, 3.94999], [9.353228, -0.509702, 3.956601], [9.255081, 2.326963, 3.957849], [7.692563, 2.778619, 14.037351], [1.8115, 3.696235, 14.13461], [9.24624, 4.981531, 13.889735], [5.640561, 0.742469, 14.142411], [-0.229172, 1.647339, 14.04691], [1.267106, 5.758989, 12.074526], [3.477527, 4.161392, 12.03329], [5.67134, 2.467611, 12.032183], [7.87254, 0.832205, 12.159106], [7.265788, 4.678579, 12.074708], [5.949658, 0.556847, 10.09344], [-0.165736, 1.677635, 10.116556], [7.616232, 2.754072, 10.115646], [1.502229, 3.875519, 10.092861], [9.252207, 4.980878, 10.132127], [7.865977, 0.832516, 8.103211], [1.752891, 1.939915, 8.154955], [1.246264, 5.794884, 8.15781], [3.449308, 4.18677, 8.15117], [5.693006, 2.492386, 8.151212], [1.551929, 3.823205, 6.159737], [9.243197, 4.981895, 6.288828], [5.884256, 0.612843, 6.143785], [-0.203531, 1.620468, 6.145806], [7.655338, 2.808885, 6.158515], [3.755006, -0.495686, 16.254034], [9.286711, 5.005263, 16.377649], [6.521558, -0.596658, 16.22237], [6.483033, 2.229348, 16.257389], [6.579708, 5.011054, 16.214839], [5.129325, 0.872867, 18.170888], [7.915253, -1.899935, 18.235427], [5.13527, 6.380672, 18.179617], [7.87043, 3.604935, 18.230496], [5.124397, -1.892171, 18.232535], [6.498228, 2.233195, -0.002662], [6.500692, 5.00891, 0.008246], [3.750465, -0.518444, -0.003176], [9.275232, 4.994026, 0.017393], [6.527094, -0.510149, 0.008437], [7.874961, 3.594073, 1.948912], [5.112508, -1.892227, 1.947562], [5.15248, 0.844122, 1.952864], [7.915745, -1.885457, 1.943655], [5.13825, 6.384795, 1.997424], [9.289501, 5.00782, 3.799474], [6.531914, -0.603155, 3.939204], [0.912993, -0.562968, 3.944385], [6.590718, 5.020102, 3.951627], [3.730856, -0.437192, 3.962835], [2.257601, 0.308903, 14.138622], [7.051774, 6.551533, 14.03635], [3.729114, 2.221456, 13.57521], [3.153763, 6.181009, 14.050348], [5.212272, 4.137635, 14.139096], [3.97894, 0.274138, 12.029885], [6.188556, -1.324321, 12.07773], [2.947212, 8.04669, 12.078795], [5.103066, 6.363921, 12.160419], [1.78346, 1.966016, 12.030619], [3.186512, 6.107741, 10.115941], [5.383682, 4.440774, 10.093056], [2.064864, -0.007526, 10.093674], [7.026221, 6.616398, 10.116084], [3.7259, 2.217224, 10.058281], [5.101659, 6.360198, 8.103078], [7.300208, 4.695931, 8.158409], [4.001278, 0.247125, 8.155043], [6.204613, -1.360404, 8.154897], [2.90851, 8.02791, 8.154261], [7.074975, 6.579774, 6.159896], [3.717345, 2.217482, 6.308665], [3.122945, 6.147679, 6.143536], [5.330913, 4.380659, 6.146018], [2.120732, 0.048487, 6.158151]]}, "relaxed_by_dft_angstrom": {"symbols": ["Pd", "Pd", "Pd", "Pd", "Pd", "Pd", "Pd", "Pd", "Pd", "Pd", "Pd", "Pd", "Pd", "Pd", "Pd", "Pd", "Pd", "Pd", "Pd", "Pd", "Pd", "Pd", "Pd", "Pd", "Pd", "Pd", "Pd", "Pd", "Pd", "Pd", "Pd", "Pd", "Pd", "Pd", "Pd", "Pd", "Pd", "Pd", "Pd", "Pd", "Pd", "Pd", "Pd", "Pd", "Pd", "Pd", "Pd", "Pd", "Pd", "Pd", "Pd", "Pd", "Pd", "Pd", "Pd", "Pd", "Pd", "Pd", "Pd", "Pd", "Pd", "Pd", "Pd", "Pd", "Pd", "Pd", "Pd", "Pd", "Pd", "Pd", "Pd", "Pd", "Pd", "Pd", "Pd", "Pd", "Pd", "Si", "Pd", "Pd", "Pd", "Pd", "Pd", "Pd", "Pd", "Pd", "Pd", "Pd", "Pd", "Pd", "Pd", "Pd", "Pd", "Pd", "Pd", "Pd", "Pd", "Pd", "Pd", "Pd"], "cell": [[8.290332, -2.763444, 0.0], [2.763444, 8.290332, 0.0], [0.0, 0.0, 20.149965]], "positions": [[9.266682, 2.307639, 16.214236], [3.74039, 2.232777, 15.93532], [3.749403, 4.963161, 16.261275], [0.913779, -0.542758, 16.22315], [9.303189, -0.535886, 16.258079], [10.668475, 3.590233, 18.228719], [5.109916, 3.611547, 18.170384], [7.895593, 0.854638, 18.173055], [2.389516, 0.855072, 18.168129], [2.369354, 3.593896, 18.166832], [1.002929, -0.543354, 0.004003], [9.290276, -0.52483, -0.005451], [9.26348, 2.220666, 0.003442], [3.749899, 2.234751, 0.002703], [3.753608, 4.984958, -0.005537], [2.361807, 0.829778, 1.952977], [2.344127, 3.625312, 1.952231], [10.68119, 3.593785, 1.943245], [5.143034, 3.641044, 1.948545], [7.899589, 0.854919, 2.001719], [3.754032, 2.240341, 3.810489], [3.772985, 4.91906, 3.944557], [6.430275, 2.214192, 3.948746], [9.362834, -0.515208, 3.956744], [9.260624, 2.320567, 3.95596], [7.706657, 2.794962, 14.042992], [1.814202, 3.692271, 14.128694], [9.24417, 4.981272, 13.88432], [5.634404, 0.747873, 14.138482], [-0.246386, 1.631092, 14.052495], [1.263668, 5.757943, 12.073532], [3.481617, 4.162647, 12.041311], [5.670291, 2.463191, 12.040967], [7.870865, 0.832792, 12.167664], [7.263422, 4.681366, 12.073273], [5.944353, 0.552589, 10.097153], [-0.163877, 1.6832, 10.11735], [7.612752, 2.750009, 10.116652], [1.506262, 3.881029, 10.097366], [9.25114, 4.981591, 10.13092], [7.86647, 0.8328, 8.098629], [1.752693, 1.946633, 8.158289], [1.246265, 5.792901, 8.158623], [3.455209, 4.187568, 8.154722], [5.693497, 2.486719, 8.154668], [1.569168, 3.813164, 6.160756], [9.243584, 4.979979, 6.290985], [5.870771, 0.623425, 6.146674], [-0.212134, 1.609241, 6.147107], [7.666832, 2.81827, 6.15884], [3.753705, -0.498996, 16.256032], [9.278683, 5.002288, 16.378993], [6.522713, -0.596069, 16.227247], [6.472161, 2.233427, 16.259109], [6.58339, 5.000876, 16.217039], [5.126672, 0.872625, 18.171945], [7.919753, -1.900449, 18.231312], [5.132812, 6.378385, 18.172683], [7.870707, 3.60533, 18.225795], [5.119603, -1.887805, 18.22834], [6.503258, 2.231333, -0.004904], [6.500018, 5.0115, 0.003818], [3.746703, -0.51706, -0.00478], [9.277088, 4.997928, 0.015445], [6.527594, -0.514656, 0.004347], [7.875614, 3.595012, 1.946928], [5.109468, -1.888631, 1.946078], [5.156321, 0.843602, 1.949431], [7.919939, -1.887667, 1.942268], [5.135885, 6.381524, 2.001756], [9.280766, 5.003869, 3.793298], [6.539479, -0.606184, 3.939946], [0.904725, -0.552228, 3.944131], [6.597503, 5.014468, 3.952247], [3.736472, -0.441533, 3.960197], [2.263067, 0.314019, 14.133781], [7.065587, 6.536308, 14.041459], [3.729038, 2.224164, 13.572957], [3.139031, 6.198518, 14.053189], [5.206717, 4.134134, 14.133239], [3.973534, 0.275509, 12.038684], [6.189358, -1.321452, 12.076863], [2.947513, 8.045966, 12.077179], [5.103139, 6.365825, 12.167289], [1.782815, 1.97138, 12.039465], [3.190739, 6.106192, 10.116748], [5.388145, 4.436583, 10.097134], [2.059677, -0.001518, 10.097266], [7.021085, 6.61981, 10.117184], [3.725622, 2.217978, 10.064581], [5.102368, 6.360541, 8.098599], [7.298224, 4.696173, 8.158687], [3.995494, 0.246972, 8.158435], [6.20444, -1.358115, 8.154964], [2.910908, 8.028195, 8.154663], [7.087091, 6.569607, 6.159996], [3.717456, 2.216128, 6.308552], [3.1149, 6.157703, 6.14596], [5.321889, 4.364486, 6.148235], [2.132723, 0.063136, 6.159063]]}}, {"cell": "Σ5(100) twist boundary with one Si", "site": "in place of one Pd, with the grains slid, 9 neighbours at 2.36–2.53 Å and the next at 3.51", "energy_from_the_grain_eV": -0.973, "k_mesh": [4, 4, 2], "energy_eV": -692222.2433347241, "stress_GPa": [[2.6501, -0.0113, 0.3605], [-0.0113, 2.6234, -0.1157], [0.3605, -0.1157, 0.0123]], "total_site_moment_bohr_magnetons": 0.0, "start_made_by": "relaxation in the learned potential PET-OMat", "start_angstrom": {"symbols": ["Pd", "Pd", "Pd", "Pd", "Pd", "Pd", "Pd", "Pd", "Pd", "Pd", "Pd", "Pd", "Pd", "Pd", "Pd", "Pd", "Pd", "Pd", "Pd", "Pd", "Pd", "Pd", "Pd", "Pd", "Pd", "Pd", "Pd", "Pd", "Pd", "Pd", "Pd", "Pd", "Pd", "Pd", "Pd", "Pd", "Pd", "Pd", "Pd", "Pd", "Pd", "Pd", "Pd", "Pd", "Pd", "Pd", "Pd", "Pd", "Pd", "Pd", "Pd", "Si", "Pd", "Pd", "Pd", "Pd", "Pd", "Pd", "Pd", "Pd", "Pd", "Pd", "Pd", "Pd", "Pd", "Pd", "Pd", "Pd", "Pd", "Pd", "Pd", "Pd", "Pd", "Pd", "Pd", "Pd", "Pd", "Pd", "Pd", "Pd", "Pd", "Pd", "Pd", "Pd", "Pd", "Pd", "Pd", "Pd", "Pd", "Pd", "Pd", "Pd", "Pd", "Pd", "Pd", "Pd", "Pd", "Pd", "Pd", "Pd"], "cell": [[8.290332, -2.763444, 0.0], [2.763444, 8.290332, 0.0], [0.0, 0.0, 20.149965]], "positions": [[8.261115, 3.441095, 16.097236], [2.789981, 3.035996, 16.36022], [2.756812, 5.734631, 16.224723], [-0.420346, 0.259148, 16.145838], [8.361128, 0.29004, 16.151902], [9.646691, 4.413162, 18.238109], [4.15909, 4.443455, 18.181392], [6.911245, 1.626621, 18.094271], [1.296421, 1.622079, 18.17337], [1.326378, 4.439123, 18.160276], [-0.018332, 0.258046, 0.01237], [8.270148, 0.276164, -0.010709], [8.267132, 2.996912, 0.011213], [2.736103, 3.018538, -0.026922], [2.760169, 5.784116, -0.011698], [1.346057, 1.63589, 1.955093], [1.35602, 4.398276, 1.967329], [9.677868, 4.372579, 1.935486], [4.137249, 4.417631, 1.948665], [6.918836, 1.629172, 2.001017], [2.79815, 3.026864, 3.826675], [2.751315, 5.721015, 3.934073], [5.46437, 2.956139, 3.894845], [8.367322, 0.250833, 4.025559], [8.250245, 3.11856, 3.95989], [8.624256, 1.92342, 13.994631], [2.503693, 3.125475, 13.885046], [10.268829, 4.167279, 14.016015], [6.982245, -0.251684, 13.983192], [0.979166, 0.927078, 14.048798], [2.255137, 5.043341, 12.016039], [4.48133, 3.365608, 12.039335], [6.655814, 1.712225, 12.077231], [8.870188, 0.029851, 12.009004], [8.329227, 3.927304, 12.079861], [6.93238, -0.234413, 10.111475], [0.864059, 0.858171, 10.098425], [8.589114, 1.984316, 10.095977], [2.530134, 3.083394, 10.088295], [10.258106, 4.207564, 10.10965], [8.842708, 0.04047, 8.177934], [2.805514, 1.13242, 8.154427], [2.246121, 5.062435, 8.159775], [4.472698, 3.358897, 8.140002], [6.638427, 1.718987, 8.109981], [2.478805, 3.130256, 6.300325], [10.176528, 4.245787, 6.080612], [6.902382, -0.270931, 6.169194], [0.941395, 0.94692, 6.150072], [8.59475, 1.914006, 6.214705], [2.634513, 0.371972, 16.199272], [8.233932, 5.822542, 16.673947], [5.435889, -0.044958, 16.144527], [5.456249, 2.916747, 16.25654], [5.793946, 5.746938, 16.099277], [4.14253, 1.585356, 18.195504], [6.850151, -1.095145, 18.224244], [4.107206, 7.182352, 18.095951], [6.883785, 4.381813, 18.224947], [4.073191, -1.146641, 18.214621], [5.50417, 2.997839, -0.00935], [5.486146, 5.788382, 0.012753], [2.715904, 0.252768, -0.007452], [8.254996, 5.780982, 0.048355], [5.508218, 0.266575, 0.014447], [6.867607, 4.377025, 1.956318], [4.095373, -1.122846, 1.971248], [4.131315, 1.616916, 1.932041], [6.906975, -1.089445, 1.954228], [4.148712, 7.157905, 2.000653], [8.320362, 5.788877, 3.806446], [5.507421, 0.195939, 3.931698], [-0.064257, 0.198979, 3.896427], [5.598209, 5.770847, 4.023579], [2.71558, 0.358548, 3.959023], [3.118278, -0.840236, 13.976027], [8.106339, 5.86411, 14.311316], [4.673653, 1.474756, 14.09575], [4.183663, 5.244049, 14.024399], [6.449621, 3.680257, 14.004319], [5.047096, -0.52093, 12.093251], [7.222265, -2.189798, 12.100775], [3.91708, 7.238754, 12.074908], [6.1447, 5.577883, 12.067315], [2.832372, 1.130717, 12.034205], [4.183492, 5.31708, 10.095935], [6.395385, 3.644157, 10.106553], [3.092717, -0.787659, 10.108207], [8.058671, 5.847539, 10.100061], [4.750173, 1.431038, 10.100424], [6.088187, 5.575821, 8.169293], [8.323825, 3.902446, 8.149346], [5.018156, -0.47256, 8.15044], [7.230411, -2.175129, 8.133749], [3.87763, 7.247784, 8.109957], [8.007361, 5.891514, 6.280349], [4.648724, 1.484765, 6.082892], [4.136975, 5.257512, 6.17552], [6.465545, 3.709483, 6.146506], [3.06983, -0.848263, 6.208189]]}, "relaxed_by_dft_angstrom": {"symbols": ["Pd", "Pd", "Pd", "Pd", "Pd", "Pd", "Pd", "Pd", "Pd", "Pd", "Pd", "Pd", "Pd", "Pd", "Pd", "Pd", "Pd", "Pd", "Pd", "Pd", "Pd", "Pd", "Pd", "Pd", "Pd", "Pd", "Pd", "Pd", "Pd", "Pd", "Pd", "Pd", "Pd", "Pd", "Pd", "Pd", "Pd", "Pd", "Pd", "Pd", "Pd", "Pd", "Pd", "Pd", "Pd", "Pd", "Pd", "Pd", "Pd", "Pd", "Pd", "Si", "Pd", "Pd", "Pd", "Pd", "Pd", "Pd", "Pd", "Pd", "Pd", "Pd", "Pd", "Pd", "Pd", "Pd", "Pd", "Pd", "Pd", "Pd", "Pd", "Pd", "Pd", "Pd", "Pd", "Pd", "Pd", "Pd", "Pd", "Pd", "Pd", "Pd", "Pd", "Pd", "Pd", "Pd", "Pd", "Pd", "Pd", "Pd", "Pd", "Pd", "Pd", "Pd", "Pd", "Pd", "Pd", "Pd", "Pd", "Pd"], "cell": [[8.290332, -2.763444, 0.0], [2.763444, 8.290332, 0.0], [0.0, 0.0, 20.149965]], "positions": [[8.263604, 3.428884, 16.098768], [2.781873, 3.034481, 16.365287], [2.76344, 5.729306, 16.221176], [-0.424058, 0.271848, 16.145601], [8.371352, 0.291971, 16.150223], [9.646948, 4.41495, 18.228187], [4.163663, 4.442338, 18.181996], [6.909156, 1.627098, 18.088454], [1.296906, 1.626548, 18.175459], [1.32481, 4.444634, 18.162953], [-0.018401, 0.258565, 0.008142], [8.267941, 0.280702, -0.011943], [8.266547, 3.002383, 0.009159], [2.739097, 3.024323, -0.025219], [2.763233, 5.784309, -0.012825], [1.344171, 1.638583, 1.954018], [1.353904, 4.40495, 1.967187], [9.680327, 4.375794, 1.932203], [4.142829, 4.416702, 1.949546], [6.914999, 1.624559, 2.005322], [2.793365, 3.024274, 3.821945], [2.755149, 5.721149, 3.936329], [5.455924, 2.962903, 3.897287], [8.372776, 0.246553, 4.023598], [8.250165, 3.114271, 3.956489], [8.640337, 1.933292, 13.991284], [2.504298, 3.11466, 13.883195], [10.266762, 4.17176, 14.0127], [6.97327, -0.243389, 13.986054], [0.966446, 0.921165, 14.042646], [2.250671, 5.045585, 12.018387], [4.486259, 3.368336, 12.044288], [6.656704, 1.711891, 12.083791], [8.866763, 0.030504, 12.012544], [8.330217, 3.934166, 12.077249], [6.931818, -0.236889, 10.112889], [0.870629, 0.857278, 10.10157], [8.582069, 1.983599, 10.098365], [2.53077, 3.088449, 10.090583], [10.257836, 4.207119, 10.108938], [8.843927, 0.040334, 8.178323], [2.806986, 1.134366, 8.156402], [2.242689, 5.063015, 8.159593], [4.47735, 3.361832, 8.141672], [6.639817, 1.714819, 8.106333], [2.484297, 3.123465, 6.303295], [10.168107, 4.247606, 6.085131], [6.89922, -0.272937, 6.170375], [0.940578, 0.942298, 6.153996], [8.610089, 1.914521, 6.212433], [2.627967, 0.371752, 16.197864], [8.224166, 5.818161, 16.680399], [5.438922, -0.038841, 16.149946], [5.442707, 2.922074, 16.251565], [5.790553, 5.740366, 16.105602], [4.141125, 1.58497, 18.195576], [6.851316, -1.096862, 18.21349], [4.103583, 7.181213, 18.090473], [6.888362, 4.382764, 18.2185], [4.069226, -1.14536, 18.206451], [5.510194, 2.991347, -0.009285], [5.488801, 5.786491, 0.010256], [2.70789, 0.253991, -0.007639], [8.257146, 5.785248, 0.041804], [5.50448, 0.260074, 0.008102], [6.871676, 4.376225, 1.952736], [4.091968, -1.121954, 1.967027], [4.131198, 1.613764, 1.931932], [6.906094, -1.089639, 1.950153], [4.145126, 7.156011, 2.005604], [8.315398, 5.783962, 3.80405], [5.50773, 0.189272, 3.933035], [-0.077121, 0.210926, 3.899111], [5.608142, 5.764497, 4.02061], [2.712834, 0.352258, 3.955879], [3.131736, -0.843408, 13.980662], [8.1174, 5.857626, 14.320698], [4.669007, 1.469995, 14.090291], [4.181158, 5.244847, 14.0218], [6.451227, 3.683734, 14.003106], [5.044854, -0.520711, 12.095664], [7.225022, -2.186523, 12.100392], [3.917614, 7.234311, 12.080007], [6.147428, 5.579802, 12.067114], [2.831771, 1.129594, 12.038564], [4.180523, 5.315906, 10.099088], [6.39789, 3.645404, 10.107614], [3.088791, -0.786838, 10.110104], [8.060084, 5.853572, 10.101967], [4.751651, 1.433479, 10.104354], [6.087352, 5.578922, 8.171241], [8.321609, 3.903639, 8.151127], [5.017233, -0.471025, 8.152703], [7.235964, -2.174371, 8.136295], [3.879067, 7.243907, 8.106083], [8.010603, 5.884945, 6.286099], [4.642811, 1.484255, 6.087108], [4.135133, 5.25853, 6.175599], [6.464392, 3.705636, 6.150412], [3.087011, -0.847243, 6.206444]]}}], "run_times": ["r²SCAN equation of state in the DFT code (1 atoms): 6 s on 16 vCPUs (AMD EPYC).", "vibrations with the learned potential PET-OMat (108 atoms): 68 s on 16 vCPUs (Intel Xeon).", "search for sites, and vibrations, with the learned potential PET-OMat, 4 runs (88 to 108 atoms): 92 to 332 s each on 16 vCPUs (AMD EPYC, Intel Xeon).", "r²SCAN relaxation, 14 runs (88 to 108 atoms): 31 to 855 s each on 16 vCPUs (AMD EPYC, Intel Xeon).", "search for the boundary's structure with the learned potential PET-OMat, 3 runs (88 to 100 atoms): 54 to 67 s each on 16 vCPUs (AMD EPYC, Intel Xeon)."]}